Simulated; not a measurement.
{"material": "Mg in Ir at 850 K", "family": "solutes at the grain boundaries of liners, plugs and other chip metals", "design": {"metal": "Ir", "solute": "Mg", "kelvin": 850}, "subject": "A solute's segregation to high-angle grain boundaries of a metal", "method": "The DFT code: r²SCAN with PAW at 420 eV and Gaussian smearing of 0.2 eV, extrapolated to none, with spin where the host is Co, and a starting spin on solutes that may keep one. One solute lies in a crystal of 96 to 128 atoms, or at one of three high-angle boundaries in a periodic bicrystal of 80 to 112. The learned potential PET-OMat (or PET-MAD, for Ti, and for O and F in Co, Mo and W) picks up to four sites at each, and DFT relaxes them. The boundaries' widths, the harmonic vibrations and the thermal expansion come from such a potential. White and Coghlan's isotherm combines the sites. Each energy is corrected, from DFT's stress, for the strain that the cell would release if the grain could swell or the boundary widen. The boundary's stiffness is the potential's.", "check_against_measurements": {"summary": "No usable free energy of one solute was found measured in any of these metals, so the checks are on others. On fourteen pairs in Cu, Ni, Al, Pt and Nb, the change between two solutes was 0.28 eV off, against 0.46 for predicting no change, and on ten in Fe it was 0.55 against 0.35, mostly since P and S were 1.1 and 0.7 eV too strong, with nearly every large change in the right direction. The measured values were about 0.6 of ours, so the error grows with the strength. Four pairs in hcp metals were checked, which is too few for a verdict. Ca and Y in Mg (−0.37 and −0.25 eV) were near the −0.32 and −0.27 that we derived from single boundaries' profiles (Mouhib 2024, whose own value from the peak is about −0.16, and Robson 2016). Co and Cr in Zr were too strong by 1.2 and 0.5 eV, against tracer diffusion's −0.07 and 0 (Corvalán Moya 2007), and the cause is unchecked. In an as-grown Ru film, which needn't be at equilibrium, one impurity that segregates in our calculation wasn't enriched at the boundaries (Wang and co-workers). Nothing checks the deepest site or the added volume, and the clean boundaries' energies, which the reports print, failed a check against hot metals, by threefold in W and Mo.", "properties": {"free energy of segregation to the boundaries": {"bar": "unchecked", "least_change_taken_as_resolved": "0.7 eV"}}, "failed": {"a clean boundary's energy": "an error in a change of 0.60 in the logarithm, against a bar of 0.30 and 0.50 for predicting no change"}}, "limits": "Three ordered boundaries stand for a polycrystal's. The sites fill independently, so solutes neither attract nor repel one another, beyond their own images 5 to 10 Å away. Whether the solute would dissolve or precipitate isn't tested. A site is set aside if the boundary rebuilds around it and stays so without the solute. In the small cell one grain can slide about 1 Å towards a solute. Such sites are kept, and their number is rough. A solute with no preference comes out near −0.05 eV, since the sites that are counted can make several monolayers. The boundaries in Ti, hcp Co and Au include twins or other boundaries of low energy, since some that are more general rebuild in the potential. r²SCAN in the DFT code gives hcp Co a fault of −75 mJ/m², against a measured 27 (Korner 1983), and magnetises Pd, which is held nonmagnetic here. The causes are unchecked. A solute with spin starts from one state in each cell, and no lower one is sought. In test cells of non-magnetic metals, of which only Cu's had a grain boundary, other starts lowered none by more than 0.13 eV, except Co in Au (0.7 eV). At the twist boundaries of Ti and hcp Co, the k-mesh lacks some of the cell's symmetry along its long axis, which the DFT code may warn of. The effect wasn't measured.", "values": [{"property": "volume that one dissolved atom adds", "value": 0.652, "unit": "Å³"}, {"property": "free energy of segregation to the boundaries", "value": -0.328, "unit": "eV"}, {"property": "segregation energy at the deepest site that was calculated", "value": -0.592, "unit": "eV"}], "free_energy_of_segregation_eV_by_kelvin": {"400": -0.362, "500": -0.352, "600": -0.342, "700": -0.335, "800": -0.33, "900": -0.326}, "report": "Ir is fcc here, with a = 3.844 Å and a bulk modulus of 377 GPa.\nIn the grain, Mg (in place of one Ir, 12 neighbours at 2.73 Å and the next at 3.83) changes the volume by +0.65 Å³, or +5% of one Ir atom's. The learned potential PET-OMat relaxed that cell, and r²SCAN relaxed it further.\nThe energy to move one Mg from the grain to each site, without vibrations, so that a negative one attracts it. The learned potential PET-OMat picked and first relaxed these sites, and r²SCAN in the DFT code relaxed them further wherever its forces asked for that. A site's number names a place in that clean boundary, and is the same for every solute in this metal. Its count can take in other sites that are nearly alike.\n  Σ5(210) tilt, clean 1.67 J/m² at 0 K:\n    -0.59 eV, counted as 6.1 sites/nm² (in place of one Ir, 0.0 Å from site 3, 12 neighbours at 2.84–2.91 Å and the next at 3.84)\n    -0.34 eV, counted as 6.1 sites/nm² (in place of one Ir, 0.3 Å from site 4, 11 neighbours at 2.67–2.98 Å and the next at 3.47)\n    -0.27 eV, counted as 6.1 sites/nm² (in place of one Ir, 0.3 Å from site 5, 11 neighbours at 2.66–3.03 Å and the next at 3.44)\n  Σ9(221) tilt, clean 1.33 J/m² at 0 K:\n    -0.20 eV, counted as 9.0 sites/nm² (in place of one Ir, 0.1 Å from site 6, with like sites only 2.70 Å apart, 12 neighbours at 2.68–2.79 Å and the next at 3.75)\n    -0.11 eV, counted as 9.0 sites/nm² (in place of one Ir, 0.2 Å from site 2, with like sites only 2.72 Å apart, 11 neighbours at 2.55–3.11 Å and the next at 3.62)\n    -0.03 eV, counted as 9.0 sites/nm² (in place of one Ir, 0.2 Å from site 4, with like sites only 2.72 Å apart, 11 neighbours at 2.67–2.88 Å and the next at 3.67)\n  Σ5(100) twist, clean 1.35 J/m² at 0 K:\n    -0.51 eV, counted as 5.4 sites/nm² (in place of one Ir, 0.0 Å from site 2, 12 neighbours at 2.78–2.85 Å and the next at 3.82)\n    -0.11 eV, counted as 21.7 sites/nm² (in place of one Ir, 0.0 Å from site 3, with like sites only 2.70 Å apart, 12 neighbours at 2.67–2.85 Å and the next at 3.75)\n    -0.09 eV, counted as 21.7 sites/nm² (in place of one Ir, 0.1 Å from site 1, with like sites only 2.50 Å apart, 10 neighbours at 2.51–2.81 Å and the next at 3.32)\nTo the three boundaries together, at 850 K and a quarter of a monolayer, the free energy of segregation is -0.33 eV. It would be -0.36 without the vibrations and thermal expansion, which are the learned potential's, on the structures that it relaxed.", "cells": [{"cell": "clean grain", "k_mesh": [6, 6, 6], "energy_eV": -1290461.7079003535, "stress_GPa": [[-0.1337, -0.0, -0.0], [-0.0, -0.1337, 0.0], [-0.0, 0.0, -0.1337]], "total_site_moment_bohr_magnetons": 0.0, "start_made_by": "the ideal lattice", "start_angstrom": {"symbols": ["Ir", "Ir", "Ir", "Ir", "Ir", "Ir", "Ir", "Ir", "Ir", "Ir", "Ir", "Ir", "Ir", "Ir", "Ir", "Ir", "Ir", "Ir", "Ir", "Ir", "Ir", "Ir", "Ir", "Ir", "Ir", "Ir", "Ir", "Ir", "Ir", "Ir", "Ir", "Ir", "Ir", "Ir", "Ir", "Ir", "Ir", "Ir", "Ir", "Ir", "Ir", "Ir", "Ir", "Ir", "Ir", "Ir", "Ir", "Ir", "Ir", "Ir", "Ir", "Ir", "Ir", "Ir", "Ir", "Ir", "Ir", "Ir", "Ir", "Ir", "Ir", "Ir", "Ir", "Ir", "Ir", "Ir", "Ir", "Ir", "Ir", "Ir", "Ir", "Ir", "Ir", "Ir", "Ir", "Ir", "Ir", "Ir", "Ir", "Ir", "Ir", "Ir", "Ir", "Ir", "Ir", "Ir", "Ir", "Ir", "Ir", "Ir", "Ir", "Ir", "Ir", "Ir", "Ir", "Ir", "Ir", "Ir", "Ir", "Ir", "Ir", "Ir", "Ir", "Ir", "Ir", "Ir", "Ir", "Ir"], "cell": [[11.5329, 0.0, 0.0], [0.0, 11.5329, 0.0], [0.0, 0.0, 11.5329]], "positions": [[0.0, 0.0, 0.0], [0.0, 1.92215, 1.92215], [1.92215, 0.0, 1.92215], [1.92215, 1.92215, 0.0], [0.0, 0.0, 3.8443], [0.0, 1.92215, 5.76645], [1.92215, 0.0, 5.76645], [1.92215, 1.92215, 3.8443], [0.0, 0.0, 7.6886], [0.0, 1.92215, 9.61075], [1.92215, 0.0, 9.61075], [1.92215, 1.92215, 7.6886], [0.0, 3.8443, 0.0], [0.0, 5.76645, 1.92215], [1.92215, 3.8443, 1.92215], [1.92215, 5.76645, 0.0], [0.0, 3.8443, 3.8443], [0.0, 5.76645, 5.76645], [1.92215, 3.8443, 5.76645], [1.92215, 5.76645, 3.8443], [0.0, 3.8443, 7.6886], [0.0, 5.76645, 9.61075], [1.92215, 3.8443, 9.61075], [1.92215, 5.76645, 7.6886], [0.0, 7.6886, 0.0], [0.0, 9.61075, 1.92215], [1.92215, 7.6886, 1.92215], [1.92215, 9.61075, 0.0], [0.0, 7.6886, 3.8443], [0.0, 9.61075, 5.76645], [1.92215, 7.6886, 5.76645], [1.92215, 9.61075, 3.8443], [0.0, 7.6886, 7.6886], [0.0, 9.61075, 9.61075], [1.92215, 7.6886, 9.61075], [1.92215, 9.61075, 7.6886], [3.8443, 0.0, 0.0], [3.8443, 1.92215, 1.92215], [5.76645, 0.0, 1.92215], [5.76645, 1.92215, 0.0], [3.8443, 0.0, 3.8443], [3.8443, 1.92215, 5.76645], [5.76645, 0.0, 5.76645], [5.76645, 1.92215, 3.8443], [3.8443, 0.0, 7.6886], [3.8443, 1.92215, 9.61075], [5.76645, 0.0, 9.61075], [5.76645, 1.92215, 7.6886], [3.8443, 3.8443, 0.0], [3.8443, 5.76645, 1.92215], [5.76645, 3.8443, 1.92215], [5.76645, 5.76645, 0.0], [3.8443, 3.8443, 3.8443], [3.8443, 5.76645, 5.76645], [5.76645, 3.8443, 5.76645], [5.76645, 5.76645, 3.8443], [3.8443, 3.8443, 7.6886], [3.8443, 5.76645, 9.61075], [5.76645, 3.8443, 9.61075], [5.76645, 5.76645, 7.6886], [3.8443, 7.6886, 0.0], [3.8443, 9.61075, 1.92215], [5.76645, 7.6886, 1.92215], [5.76645, 9.61075, 0.0], [3.8443, 7.6886, 3.8443], [3.8443, 9.61075, 5.76645], [5.76645, 7.6886, 5.76645], [5.76645, 9.61075, 3.8443], [3.8443, 7.6886, 7.6886], [3.8443, 9.61075, 9.61075], [5.76645, 7.6886, 9.61075], [5.76645, 9.61075, 7.6886], [7.6886, 0.0, 0.0], [7.6886, 1.92215, 1.92215], [9.61075, 0.0, 1.92215], [9.61075, 1.92215, 0.0], [7.6886, 0.0, 3.8443], [7.6886, 1.92215, 5.76645], [9.61075, 0.0, 5.76645], [9.61075, 1.92215, 3.8443], [7.6886, 0.0, 7.6886], [7.6886, 1.92215, 9.61075], [9.61075, 0.0, 9.61075], [9.61075, 1.92215, 7.6886], [7.6886, 3.8443, 0.0], [7.6886, 5.76645, 1.92215], [9.61075, 3.8443, 1.92215], [9.61075, 5.76645, 0.0], [7.6886, 3.8443, 3.8443], [7.6886, 5.76645, 5.76645], [9.61075, 3.8443, 5.76645], [9.61075, 5.76645, 3.8443], [7.6886, 3.8443, 7.6886], [7.6886, 5.76645, 9.61075], [9.61075, 3.8443, 9.61075], [9.61075, 5.76645, 7.6886], [7.6886, 7.6886, 0.0], [7.6886, 9.61075, 1.92215], [9.61075, 7.6886, 1.92215], [9.61075, 9.61075, 0.0], [7.6886, 7.6886, 3.8443], [7.6886, 9.61075, 5.76645], [9.61075, 7.6886, 5.76645], [9.61075, 9.61075, 3.8443], [7.6886, 7.6886, 7.6886], [7.6886, 9.61075, 9.61075], [9.61075, 7.6886, 9.61075], [9.61075, 9.61075, 7.6886]]}, "relaxed_by_dft_angstrom": {"symbols": ["Ir", "Ir", "Ir", "Ir", "Ir", "Ir", "Ir", "Ir", "Ir", "Ir", "Ir", "Ir", "Ir", "Ir", "Ir", "Ir", "Ir", "Ir", "Ir", "Ir", "Ir", "Ir", "Ir", "Ir", "Ir", "Ir", "Ir", "Ir", "Ir", "Ir", "Ir", "Ir", "Ir", "Ir", "Ir", "Ir", "Ir", "Ir", "Ir", "Ir", "Ir", "Ir", "Ir", "Ir", "Ir", "Ir", "Ir", "Ir", "Ir", "Ir", "Ir", "Ir", "Ir", "Ir", "Ir", "Ir", "Ir", "Ir", "Ir", "Ir", "Ir", "Ir", "Ir", "Ir", "Ir", "Ir", "Ir", "Ir", "Ir", "Ir", "Ir", "Ir", "Ir", "Ir", "Ir", "Ir", "Ir", "Ir", "Ir", "Ir", "Ir", "Ir", "Ir", "Ir", "Ir", "Ir", "Ir", "Ir", "Ir", "Ir", "Ir", "Ir", "Ir", "Ir", "Ir", "Ir", "Ir", "Ir", "Ir", "Ir", "Ir", "Ir", "Ir", "Ir", "Ir", "Ir", "Ir", "Ir"], "cell": [[11.5329, 0.0, 0.0], [0.0, 11.5329, 0.0], [0.0, 0.0, 11.5329]], "positions": [[-0.0, -0.0, -0.0], [-0.0, 1.92215, 1.92215], [1.92215, -0.0, 1.92215], [1.92215, 1.92215, -0.0], [-0.0, -0.0, 3.8443], [-0.0, 1.92215, 5.76645], [1.92215, -0.0, 5.76645], [1.92215, 1.92215, 3.8443], [-0.0, -0.0, 7.6886], [-0.0, 1.92215, 9.61075], [1.92215, -0.0, 9.61075], [1.92215, 1.92215, 7.6886], [-0.0, 3.8443, -0.0], [-0.0, 5.76645, 1.92215], [1.92215, 3.8443, 1.92215], [1.92215, 5.76645, -0.0], [-0.0, 3.8443, 3.8443], [-0.0, 5.76645, 5.76645], [1.92215, 3.8443, 5.76645], [1.92215, 5.76645, 3.8443], [-0.0, 3.8443, 7.6886], [-0.0, 5.76645, 9.61075], [1.92215, 3.8443, 9.61075], [1.92215, 5.76645, 7.6886], [-0.0, 7.6886, -0.0], [-0.0, 9.61075, 1.92215], [1.92215, 7.6886, 1.92215], [1.92215, 9.61075, -0.0], [-0.0, 7.6886, 3.8443], [-0.0, 9.61075, 5.76645], [1.92215, 7.6886, 5.76645], [1.92215, 9.61075, 3.8443], [-0.0, 7.6886, 7.6886], [-0.0, 9.61075, 9.61075], [1.92215, 7.6886, 9.61075], [1.92215, 9.61075, 7.6886], [3.8443, -0.0, -0.0], [3.8443, 1.92215, 1.92215], [5.76645, -0.0, 1.92215], [5.76645, 1.92215, -0.0], [3.8443, -0.0, 3.8443], [3.8443, 1.92215, 5.76645], [5.76645, -0.0, 5.76645], [5.76645, 1.92215, 3.8443], [3.8443, -0.0, 7.6886], [3.8443, 1.92215, 9.61075], [5.76645, -0.0, 9.61075], [5.76645, 1.92215, 7.6886], [3.8443, 3.8443, -0.0], [3.8443, 5.76645, 1.92215], [5.76645, 3.8443, 1.92215], [5.76645, 5.76645, -0.0], [3.8443, 3.8443, 3.8443], [3.8443, 5.76645, 5.76645], [5.76645, 3.8443, 5.76645], [5.76645, 5.76645, 3.8443], [3.8443, 3.8443, 7.6886], [3.8443, 5.76645, 9.61075], [5.76645, 3.8443, 9.61075], [5.76645, 5.76645, 7.6886], [3.8443, 7.6886, -0.0], [3.8443, 9.61075, 1.92215], [5.76645, 7.6886, 1.92215], [5.76645, 9.61075, -0.0], [3.8443, 7.6886, 3.8443], [3.8443, 9.61075, 5.76645], [5.76645, 7.6886, 5.76645], [5.76645, 9.61075, 3.8443], [3.8443, 7.6886, 7.6886], [3.8443, 9.61075, 9.61075], [5.76645, 7.6886, 9.61075], [5.76645, 9.61075, 7.6886], [7.6886, -0.0, -0.0], [7.6886, 1.92215, 1.92215], [9.61075, -0.0, 1.92215], [9.61075, 1.92215, -0.0], [7.6886, -0.0, 3.8443], [7.6886, 1.92215, 5.76645], [9.61075, -0.0, 5.76645], [9.61075, 1.92215, 3.8443], [7.6886, -0.0, 7.6886], [7.6886, 1.92215, 9.61075], [9.61075, -0.0, 9.61075], [9.61075, 1.92215, 7.6886], [7.6886, 3.8443, -0.0], [7.6886, 5.76645, 1.92215], [9.61075, 3.8443, 1.92215], [9.61075, 5.76645, -0.0], [7.6886, 3.8443, 3.8443], [7.6886, 5.76645, 5.76645], [9.61075, 3.8443, 5.76645], [9.61075, 5.76645, 3.8443], [7.6886, 3.8443, 7.6886], [7.6886, 5.76645, 9.61075], [9.61075, 3.8443, 9.61075], [9.61075, 5.76645, 7.6886], [7.6886, 7.6886, -0.0], [7.6886, 9.61075, 1.92215], [9.61075, 7.6886, 1.92215], [9.61075, 9.61075, -0.0], [7.6886, 7.6886, 3.8443], [7.6886, 9.61075, 5.76645], [9.61075, 7.6886, 5.76645], [9.61075, 9.61075, 3.8443], [7.6886, 7.6886, 7.6886], [7.6886, 9.61075, 9.61075], [9.61075, 7.6886, 9.61075], [9.61075, 9.61075, 7.6886]]}}, {"cell": "grain with one Mg", "site": "in place of one Ir, 12 neighbours at 2.73 Å and the next at 3.83", "energy_from_the_grain_eV": 0.0, "k_mesh": [6, 6, 6], "energy_eV": -1280440.2404262149, "stress_GPa": [[-0.2942, -0.0, -0.0], [-0.0, -0.2942, -0.0], [-0.0, -0.0, -0.2942]], "total_site_moment_bohr_magnetons": 0.0, "start_made_by": "relaxation in the learned potential PET-OMat", "start_angstrom": {"symbols": ["Mg", "Ir", "Ir", "Ir", "Ir", "Ir", "Ir", "Ir", "Ir", "Ir", "Ir", "Ir", "Ir", "Ir", "Ir", "Ir", "Ir", "Ir", "Ir", "Ir", "Ir", "Ir", "Ir", "Ir", "Ir", "Ir", "Ir", "Ir", "Ir", "Ir", "Ir", "Ir", "Ir", "Ir", "Ir", "Ir", "Ir", "Ir", "Ir", "Ir", "Ir", "Ir", "Ir", "Ir", "Ir", "Ir", "Ir", "Ir", "Ir", "Ir", "Ir", "Ir", "Ir", "Ir", "Ir", "Ir", "Ir", "Ir", "Ir", "Ir", "Ir", "Ir", "Ir", "Ir", "Ir", "Ir", "Ir", "Ir", "Ir", "Ir", "Ir", "Ir", "Ir", "Ir", "Ir", "Ir", "Ir", "Ir", "Ir", "Ir", "Ir", "Ir", "Ir", "Ir", "Ir", "Ir", "Ir", "Ir", "Ir", "Ir", "Ir", "Ir", "Ir", "Ir", "Ir", "Ir", "Ir", "Ir", "Ir", "Ir", "Ir", "Ir", "Ir", "Ir", "Ir", "Ir", "Ir", "Ir"], "cell": [[11.5329, 0.0, 0.0], [0.0, 11.5329, 0.0], [0.0, 0.0, 11.5329]], "positions": [[0.001142, 0.002503, 0.005775], [0.001142, 1.936039, 1.939311], [1.934677, 0.002503, 1.939311], [1.934677, 1.936039, 0.005775], [0.001142, 0.002503, 3.831925], [0.001142, 1.924671, 5.772225], [1.92331, 0.002503, 5.772225], [1.923235, 1.924596, 3.849574], [0.001142, 0.002503, 7.712525], [0.001142, 1.936039, 9.605139], [1.934677, 0.002503, 9.605139], [1.923235, 1.924596, 7.694876], [0.001142, 3.828653, 0.005775], [0.001142, 5.768953, 1.927943], [1.923235, 3.846302, 1.927868], [1.92331, 5.768953, 0.005775], [0.001142, 3.85443, 3.857702], [0.001142, 5.768953, 5.772225], [1.926761, 3.847349, 5.772225], [1.926761, 5.768953, 3.850621], [0.001142, 3.85443, 7.686748], [0.001142, 5.768953, 9.616507], [1.923235, 3.846302, 9.616582], [1.926761, 5.768953, 7.693829], [0.001142, 7.709253, 0.005775], [0.001142, 9.601867, 1.939311], [1.923235, 7.691604, 1.927868], [1.934677, 9.601867, 0.005775], [0.001142, 7.683476, 3.857702], [0.001142, 9.613235, 5.772225], [1.926761, 7.690557, 5.772225], [1.923235, 9.61331, 3.849574], [0.001142, 7.683476, 7.686748], [0.001142, 9.601867, 9.605139], [1.923235, 7.691604, 9.616582], [1.923235, 9.61331, 7.694876], [3.827291, 0.002503, 0.005775], [3.84494, 1.924596, 1.927868], [5.767592, 0.002503, 1.927943], [5.767592, 1.924671, 0.005775], [3.853069, 0.002503, 3.857702], [3.845987, 1.928122, 5.772225], [5.767592, 0.002503, 5.772225], [5.767592, 1.928122, 3.850621], [3.853069, 0.002503, 7.686748], [3.84494, 1.924596, 9.616582], [5.767592, 0.002503, 9.616507], [5.767592, 1.928122, 7.693829], [3.853069, 3.85443, 0.005775], [3.845987, 5.768953, 1.931394], [5.767592, 3.847349, 1.931394], [5.767592, 5.768953, 0.005775], [3.844627, 3.845988, 3.84926], [3.847341, 5.768953, 5.772225], [5.767592, 3.848702, 5.772225], [5.767592, 5.768953, 3.851974], [3.844627, 3.845988, 7.69519], [3.845987, 5.768953, 9.613056], [5.767592, 3.847349, 9.613056], [5.767592, 5.768953, 7.692476], [3.853069, 7.683476, 0.005775], [3.84494, 9.61331, 1.927868], [5.767592, 7.690557, 1.931394], [5.767592, 9.613235, 0.005775], [3.844627, 7.691918, 3.84926], [3.845987, 9.609784, 5.772225], [5.767592, 7.689204, 5.772225], [5.767592, 9.609784, 3.850621], [3.844627, 7.691918, 7.69519], [3.84494, 9.61331, 9.616582], [5.767592, 7.690557, 9.613056], [5.767592, 9.609784, 7.693829], [7.707892, 0.002503, 0.005775], [7.690243, 1.924596, 1.927868], [9.600506, 0.002503, 1.939311], [9.600506, 1.936039, 0.005775], [7.682114, 0.002503, 3.857702], [7.689196, 1.928122, 5.772225], [9.611873, 0.002503, 5.772225], [9.611948, 1.924596, 3.849574], [7.682114, 0.002503, 7.686748], [7.690243, 1.924596, 9.616582], [9.600506, 0.002503, 9.605139], [9.611948, 1.924596, 7.694876], [7.682114, 3.85443, 0.005775], [7.689196, 5.768953, 1.931394], [9.611948, 3.846302, 1.927868], [9.611873, 5.768953, 0.005775], [7.690556, 3.845988, 3.84926], [7.687842, 5.768953, 5.772225], [9.608422, 3.847349, 5.772225], [9.608422, 5.768953, 3.850621], [7.690556, 3.845988, 7.69519], [7.689196, 5.768953, 9.613056], [9.611948, 3.846302, 9.616582], [9.608422, 5.768953, 7.693829], [7.682114, 7.683476, 0.005775], [7.690243, 9.61331, 1.927868], [9.611948, 7.691604, 1.927868], [9.600506, 9.601867, 0.005775], [7.690556, 7.691918, 3.84926], [7.689196, 9.609784, 5.772225], [9.608422, 7.690557, 5.772225], [9.611948, 9.61331, 3.849574], [7.690556, 7.691918, 7.69519], [7.690243, 9.61331, 9.616582], [9.611948, 7.691604, 9.616582], [9.611948, 9.61331, 7.694876]]}, "relaxed_by_dft_angstrom": {"symbols": ["Mg", "Ir", "Ir", "Ir", "Ir", "Ir", "Ir", "Ir", "Ir", "Ir", "Ir", "Ir", "Ir", "Ir", "Ir", "Ir", "Ir", "Ir", "Ir", "Ir", "Ir", "Ir", "Ir", "Ir", "Ir", "Ir", "Ir", "Ir", "Ir", "Ir", "Ir", "Ir", "Ir", "Ir", "Ir", "Ir", "Ir", "Ir", "Ir", "Ir", "Ir", "Ir", "Ir", "Ir", "Ir", "Ir", "Ir", "Ir", "Ir", "Ir", "Ir", "Ir", "Ir", "Ir", "Ir", "Ir", "Ir", "Ir", "Ir", "Ir", "Ir", "Ir", "Ir", "Ir", "Ir", "Ir", "Ir", "Ir", "Ir", "Ir", "Ir", "Ir", "Ir", "Ir", "Ir", "Ir", "Ir", "Ir", "Ir", "Ir", "Ir", "Ir", "Ir", "Ir", "Ir", "Ir", "Ir", "Ir", "Ir", "Ir", "Ir", "Ir", "Ir", "Ir", "Ir", "Ir", "Ir", "Ir", "Ir", "Ir", "Ir", "Ir", "Ir", "Ir", "Ir", "Ir", "Ir", "Ir"], "cell": [[11.5329, 0.0, 0.0], [0.0, 11.5329, 0.0], [0.0, 0.0, 11.5329]], "positions": [[0.001142, 0.002503, 0.005775], [0.001142, 1.932242, 1.935514], [1.93088, 0.002503, 1.935514], [1.93088, 1.932242, 0.005775], [0.001142, 0.002503, 3.831634], [0.001142, 1.923609, 5.772225], [1.922248, 0.002503, 5.772225], [1.92344, 1.924801, 3.848523], [0.001142, 0.002503, 7.712816], [0.001142, 1.932242, 9.608936], [1.93088, 0.002503, 9.608936], [1.92344, 1.924801, 7.695927], [0.001142, 3.828362, 0.005775], [0.001142, 5.768953, 1.926881], [1.92344, 3.845251, 1.928073], [1.922248, 5.768953, 0.005775], [0.001142, 3.857489, 3.860761], [0.001142, 5.768953, 5.772225], [1.927086, 3.846993, 5.772225], [1.927086, 5.768953, 3.850265], [0.001142, 3.857489, 7.683689], [0.001142, 5.768953, 9.617569], [1.92344, 3.845251, 9.616377], [1.927086, 5.768953, 7.694185], [0.001142, 7.709544, 0.005775], [0.001142, 9.605664, 1.935514], [1.92344, 7.692655, 1.928073], [1.93088, 9.605664, 0.005775], [0.001142, 7.680417, 3.860761], [0.001142, 9.614297, 5.772225], [1.927086, 7.690913, 5.772225], [1.92344, 9.613105, 3.848523], [0.001142, 7.680417, 7.683689], [0.001142, 9.605664, 9.608936], [1.92344, 7.692655, 9.616377], [1.92344, 9.613105, 7.695927], [3.827001, 0.002503, 0.005775], [3.843889, 1.924801, 1.928073], [5.767592, 0.002503, 1.926881], [5.767592, 1.923609, 0.005775], [3.856127, 0.002503, 3.860761], [3.845632, 1.928448, 5.772225], [5.767592, 0.002503, 5.772225], [5.767592, 1.928448, 3.850265], [3.856127, 0.002503, 7.683689], [3.843889, 1.924801, 9.616377], [5.767592, 0.002503, 9.617569], [5.767592, 1.928448, 7.694185], [3.856127, 3.857489, 0.005775], [3.845632, 5.768953, 1.93172], [5.767592, 3.846993, 1.93172], [5.767592, 5.768953, 0.005775], [3.84403, 3.845391, 3.848663], [3.846893, 5.768953, 5.772225], [5.767592, 3.848255, 5.772225], [5.767592, 5.768953, 3.851527], [3.84403, 3.845391, 7.695787], [3.845632, 5.768953, 9.61273], [5.767592, 3.846993, 9.61273], [5.767592, 5.768953, 7.692923], [3.856127, 7.680417, 0.005775], [3.843889, 9.613105, 1.928073], [5.767592, 7.690913, 1.93172], [5.767592, 9.614297, 0.005775], [3.84403, 7.692515, 3.848663], [3.845632, 9.609458, 5.772225], [5.767592, 7.689651, 5.772225], [5.767592, 9.609458, 3.850265], [3.84403, 7.692515, 7.695787], [3.843889, 9.613105, 9.616377], [5.767592, 7.690913, 9.61273], [5.767592, 9.609458, 7.694185], [7.708183, 0.002503, 0.005775], [7.691294, 1.924801, 1.928073], [9.604303, 0.002503, 1.935514], [9.604303, 1.932242, 0.005775], [7.679056, 0.002503, 3.860761], [7.689551, 1.928448, 5.772225], [9.612936, 0.002503, 5.772225], [9.611743, 1.924801, 3.848523], [7.679056, 0.002503, 7.683689], [7.691294, 1.924801, 9.616377], [9.604303, 0.002503, 9.608936], [9.611743, 1.924801, 7.695927], [7.679056, 3.857489, 0.005775], [7.689551, 5.768953, 1.93172], [9.611743, 3.845251, 1.928073], [9.612936, 5.768953, 0.005775], [7.691153, 3.845391, 3.848663], [7.68829, 5.768953, 5.772225], [9.608097, 3.846993, 5.772225], [9.608097, 5.768953, 3.850265], [7.691153, 3.845391, 7.695787], [7.689551, 5.768953, 9.61273], [9.611743, 3.845251, 9.616377], [9.608097, 5.768953, 7.694185], [7.679056, 7.680417, 0.005775], [7.691294, 9.613105, 1.928073], [9.611743, 7.692655, 1.928073], [9.604303, 9.605664, 0.005775], [7.691153, 7.692515, 3.848663], [7.689551, 9.609458, 5.772225], [9.608097, 7.690913, 5.772225], [9.611743, 9.613105, 3.848523], [7.691153, 7.692515, 7.695787], [7.691294, 9.613105, 9.616377], [9.611743, 7.692655, 9.616377], [9.611743, 9.613105, 7.695927]]}}, {"cell": "clean Σ5(210) tilt boundary", "k_mesh": [4, 4, 2], "energy_eV": -1051473.5005912539, "stress_GPa": [[4.3526, 0.0093, -0.1325], [0.0093, 4.9771, -0.5506], [-0.1325, -0.5506, -0.8542]], "total_site_moment_bohr_magnetons": 0.0, "start_made_by": "relaxation in the learned potential PET-OMat", "start_angstrom": {"symbols": ["Ir", "Ir", "Ir", "Ir", "Ir", "Ir", "Ir", "Ir", "Ir", "Ir", "Ir", "Ir", "Ir", "Ir", "Ir", "Ir", "Ir", "Ir", "Ir", "Ir", "Ir", "Ir", "Ir", "Ir", "Ir", "Ir", "Ir", "Ir", "Ir", "Ir", "Ir", "Ir", "Ir", "Ir", "Ir", "Ir", "Ir", "Ir", "Ir", "Ir", "Ir", "Ir", "Ir", "Ir", "Ir", "Ir", "Ir", "Ir", "Ir", "Ir", "Ir", "Ir", "Ir", "Ir", "Ir", "Ir", "Ir", "Ir", "Ir", "Ir", "Ir", "Ir", "Ir", "Ir", "Ir", "Ir", "Ir", "Ir", "Ir", "Ir", "Ir", "Ir", "Ir", "Ir", "Ir", "Ir", "Ir", "Ir", "Ir", "Ir", "Ir", "Ir", "Ir", "Ir", "Ir", "Ir", "Ir", "Ir"], "cell": [[7.6886, 0.0, 0.0], [0.0, 8.596116, 0.0], [1.890114, -0.787977, 19.69206]], "positions": [[5.745089, 3.503248, 15.555771], [5.747424, 0.955729, 16.19717], [3.823644, 2.66085, 17.117439], [3.823365, 0.11737, 18.029207], [5.74536, 1.806899, 18.804414], [9.588914, -0.77176, 19.70333], [1.931605, 1.735617, 0.910186], [3.853599, 3.425146, 1.685393], [3.85332, 0.881667, 2.597161], [1.929541, 2.586787, 3.51743], [1.931875, 0.039269, 4.158829], [3.830864, 1.742707, 14.346239], [5.760221, 3.463011, 13.145209], [1.914911, 0.926556, 12.472252], [3.837182, 2.613787, 11.614304], [3.838353, 0.076797, 10.681749], [1.916332, 1.771258, 9.8573], [3.838612, 3.46572, 9.032851], [3.839782, 0.92873, 8.100296], [5.762053, 2.61596, 7.242348], [1.916743, 0.079505, 6.569391], [3.8461, 1.79981, 5.368361], [7.667239, 7.801306, 15.555771], [7.669574, 5.253787, 16.19717], [5.745794, 6.958908, 17.117439], [5.745515, 4.415428, 18.029207], [7.66751, 6.104957, 18.804414], [3.822464, 3.526299, 19.70333], [3.853755, 6.033675, 0.910186], [5.775749, 7.723204, 1.685393], [5.77547, 5.179725, 2.597161], [3.851691, 6.884845, 3.51743], [3.854025, 4.337327, 4.158829], [5.753014, 6.040765, 14.346239], [7.682371, 7.761069, 13.145209], [3.837061, 5.224614, 12.472252], [5.759332, 6.911845, 11.614304], [5.760503, 4.374855, 10.681749], [3.838482, 6.069316, 9.8573], [5.760762, 7.763778, 9.032851], [5.761932, 5.226788, 8.100296], [7.684203, 6.914018, 7.242348], [3.838893, 4.377563, 6.569391], [5.76825, 6.097868, 5.368361], [1.900789, 3.503248, 15.555771], [1.903124, 0.955729, 16.19717], [7.667944, 2.66085, 17.117439], [7.667665, 0.11737, 18.029207], [1.90106, 1.806899, 18.804414], [5.744614, -0.77176, 19.70333], [5.775905, 1.735617, 0.910186], [7.697899, 3.425146, 1.685393], [7.69762, 0.881667, 2.597161], [5.773841, 2.586787, 3.51743], [5.776175, 0.039269, 4.158829], [7.675164, 1.742707, 14.346239], [1.915921, 3.463011, 13.145209], [5.759211, 0.926556, 12.472252], [7.681482, 2.613787, 11.614304], [7.682653, 0.076797, 10.681749], [5.760632, 1.771258, 9.8573], [7.682912, 3.46572, 9.032851], [7.684082, 0.92873, 8.100296], [1.917753, 2.61596, 7.242348], [5.761043, 0.079505, 6.569391], [7.6904, 1.79981, 5.368361], [3.822939, 7.801306, 15.555771], [3.825274, 5.253787, 16.19717], [1.901494, 6.958908, 17.117439], [1.901215, 4.415428, 18.029207], [3.82321, 6.104957, 18.804414], [7.666764, 3.526299, 19.70333], [7.698055, 6.033675, 0.910186], [1.931449, 7.723204, 1.685393], [1.93117, 5.179725, 2.597161], [7.695991, 6.884845, 3.51743], [7.698325, 4.337327, 4.158829], [1.908714, 6.040765, 14.346239], [3.838071, 7.761069, 13.145209], [7.681361, 5.224614, 12.472252], [1.915032, 6.911845, 11.614304], [1.916203, 4.374855, 10.681749], [7.682782, 6.069316, 9.8573], [1.916462, 7.763778, 9.032851], [1.917632, 5.226788, 8.100296], [3.839903, 6.914018, 7.242348], [7.683193, 4.377563, 6.569391], [1.92395, 6.097868, 5.368361]]}, "relaxed_by_dft_angstrom": {"symbols": ["Ir", "Ir", "Ir", "Ir", "Ir", "Ir", "Ir", "Ir", "Ir", "Ir", "Ir", "Ir", "Ir", "Ir", "Ir", "Ir", "Ir", "Ir", "Ir", "Ir", "Ir", "Ir", "Ir", "Ir", "Ir", "Ir", "Ir", "Ir", "Ir", "Ir", "Ir", "Ir", "Ir", "Ir", "Ir", "Ir", "Ir", "Ir", "Ir", "Ir", "Ir", "Ir", "Ir", "Ir", "Ir", "Ir", "Ir", "Ir", "Ir", "Ir", "Ir", "Ir", "Ir", "Ir", "Ir", "Ir", "Ir", "Ir", "Ir", "Ir", "Ir", "Ir", "Ir", "Ir", "Ir", "Ir", "Ir", "Ir", "Ir", "Ir", "Ir", "Ir", "Ir", "Ir", "Ir", "Ir", "Ir", "Ir", "Ir", "Ir", "Ir", "Ir", "Ir", "Ir", "Ir", "Ir", "Ir", "Ir"], "cell": [[7.6886, 0.0, 0.0], [0.0, 8.596116, 0.0], [1.890114, -0.787977, 19.69206]], "positions": [[5.74507, 3.507151, 15.552543], [5.747005, 0.956034, 16.211395], [3.823816, 2.675228, 17.130633], [3.823173, 0.119091, 18.03017], [5.745044, 1.812595, 18.803664], [9.588914, -0.771759, 19.70333], [1.93192, 1.729922, 0.910936], [3.853791, 3.423425, 1.68443], [3.853148, 0.867288, 2.583967], [1.929959, 2.586482, 3.503205], [1.931894, 0.035366, 4.162057], [3.831095, 1.735178, 14.336162], [5.760134, 3.450643, 13.148311], [1.9144, 0.919624, 12.457436], [3.837119, 2.622709, 11.604818], [3.838188, 0.066675, 10.683471], [1.916332, 1.771258, 9.8573], [3.838776, 3.475842, 9.031129], [3.839846, 0.919807, 8.109782], [5.762564, 2.622892, 7.257164], [1.91683, 0.091873, 6.566289], [3.84587, 1.807338, 5.378438], [7.66722, 7.805209, 15.552543], [7.669155, 5.254092, 16.211395], [5.745966, 6.973286, 17.130633], [5.745323, 4.417149, 18.03017], [7.667194, 6.110653, 18.803664], [3.822464, 3.526299, 19.70333], [3.85407, 6.02798, 0.910936], [5.775941, 7.721483, 1.68443], [5.775298, 5.165346, 2.583967], [3.852109, 6.88454, 3.503205], [3.854044, 4.333424, 4.162057], [5.753245, 6.033236, 14.336162], [7.682284, 7.748701, 13.148311], [3.83655, 5.217682, 12.457436], [5.759269, 6.920767, 11.604818], [5.760338, 4.364733, 10.683471], [3.838482, 6.069316, 9.8573], [5.760926, 7.7739, 9.031129], [5.761996, 5.217865, 8.109782], [7.684714, 6.92095, 7.257164], [3.83898, 4.389931, 6.566289], [5.76802, 6.105396, 5.378438], [1.90077, 3.507151, 15.552543], [1.902705, 0.956034, 16.211395], [7.668116, 2.675228, 17.130633], [7.667473, 0.119091, 18.03017], [1.900744, 1.812595, 18.803664], [5.744614, -0.771759, 19.70333], [5.77622, 1.729922, 0.910936], [7.698091, 3.423425, 1.68443], [7.697448, 0.867288, 2.583967], [5.774259, 2.586482, 3.503205], [5.776194, 0.035366, 4.162057], [7.675395, 1.735178, 14.336162], [1.915834, 3.450643, 13.148311], [5.7587, 0.919624, 12.457436], [7.681419, 2.622709, 11.604818], [7.682488, 0.066675, 10.683471], [5.760632, 1.771258, 9.8573], [7.683076, 3.475842, 9.031129], [7.684146, 0.919807, 8.109782], [1.918264, 2.622892, 7.257164], [5.76113, 0.091873, 6.566289], [7.69017, 1.807338, 5.378438], [3.82292, 7.805209, 15.552543], [3.824855, 5.254092, 16.211395], [1.901666, 6.973286, 17.130633], [1.901023, 4.417149, 18.03017], [3.822894, 6.110653, 18.803664], [7.666764, 3.526299, 19.70333], [7.69837, 6.02798, 0.910936], [1.931641, 7.721483, 1.68443], [1.930998, 5.165346, 2.583967], [7.696409, 6.88454, 3.503205], [7.698344, 4.333424, 4.162057], [1.908945, 6.033236, 14.336162], [3.837984, 7.748701, 13.148311], [7.68085, 5.217682, 12.457436], [1.914969, 6.920767, 11.604818], [1.916038, 4.364733, 10.683471], [7.682782, 6.069316, 9.8573], [1.916626, 7.7739, 9.031129], [1.917696, 5.217865, 8.109782], [3.840414, 6.92095, 7.257164], [7.68328, 4.389931, 6.566289], [1.92372, 6.105396, 5.378438]]}}, {"cell": "Σ5(210) tilt boundary with one Mg", "site": "in place of one Ir, 0.0 Å from site 3, 12 neighbours at 2.84–2.91 Å and the next at 3.84", "energy_from_the_grain_eV": -0.592, "k_mesh": [4, 4, 2], "energy_eV": -1041452.6170774872, "stress_GPa": [[3.4943, 0.0074, -0.1434], [0.0074, 4.2575, -0.3359], [-0.1434, -0.3359, -1.8925]], "total_site_moment_bohr_magnetons": 0.0, "start_made_by": "relaxation in the learned potential PET-OMat", "start_angstrom": {"symbols": ["Ir", "Ir", "Ir", "Ir", "Ir", "Ir", "Ir", "Ir", "Ir", "Ir", "Ir", "Ir", "Ir", "Ir", "Ir", "Ir", "Ir", "Ir", "Ir", "Ir", "Ir", "Ir", "Ir", "Ir", "Ir", "Ir", "Ir", "Ir", "Ir", "Ir", "Ir", "Ir", "Ir", "Ir", "Ir", "Ir", "Ir", "Ir", "Ir", "Ir", "Ir", "Ir", "Ir", "Ir", "Ir", "Ir", "Ir", "Ir", "Ir", "Ir", "Ir", "Ir", "Ir", "Ir", "Ir", "Ir", "Ir", "Ir", "Ir", "Ir", "Ir", "Ir", "Ir", "Ir", "Ir", "Ir", "Ir", "Ir", "Ir", "Ir", "Ir", "Ir", "Ir", "Ir", "Ir", "Ir", "Ir", "Ir", "Ir", "Ir", "Ir", "Ir", "Ir", "Ir", "Ir", "Ir", "Ir", "Mg"], "cell": [[7.6886, 0.0, 0.0], [0.0, 8.596116, 0.0], [1.890114, -0.787977, 19.69206]], "positions": [[5.744936, 3.51467, 15.555317], [5.750274, 0.962564, 16.215159], [3.8248, 2.681099, 17.134975], [3.824787, 0.125785, 18.034866], [5.748132, 1.819075, 18.802909], [9.588819, -0.761637, 19.706532], [1.933223, 1.740563, 0.914913], [3.852668, 3.435936, 1.681676], [3.856578, 0.88662, 2.59666], [1.930919, 2.63487, 3.505077], [1.932404, 0.064754, 4.163514], [3.83031, 1.73894, 14.346459], [5.758675, 3.441827, 13.156081], [1.913311, 0.909898, 12.466185], [3.837101, 2.611132, 11.619483], [3.837561, 0.059301, 10.691681], [1.915009, 1.764439, 9.865877], [3.836022, 3.469718, 9.048883], [3.838637, 0.919175, 8.109524], [5.761226, 2.602446, 7.291816], [1.915723, 0.093204, 6.571356], [3.84425, 1.807516, 5.380274], [7.668911, 7.810864, 15.555075], [7.671036, 5.259654, 16.213337], [5.746056, 6.980807, 17.132991], [5.747865, 4.425389, 18.026364], [7.668313, 6.117772, 18.797377], [3.823615, 3.526358, 19.686147], [3.849571, 6.035201, 0.90037], [5.777579, 7.74657, 1.658743], [5.776362, 5.179946, 2.574203], [3.867973, 6.910044, 3.441712], [3.883244, 4.351203, 4.167328], [5.751607, 6.036707, 14.346282], [7.683201, 7.74273, 13.154464], [3.836372, 5.209417, 12.480797], [5.757603, 6.908534, 11.626338], [5.759174, 4.357815, 10.695952], [3.833242, 6.057149, 9.882316], [5.759599, 7.779407, 9.06727], [5.760809, 5.215759, 8.128832], [7.672025, 6.928843, 7.330101], [3.86844, 4.378736, 6.568642], [5.766646, 6.105867, 5.375493], [1.903496, 3.514633, 15.553622], [1.902271, 0.962842, 16.214787], [7.669926, 2.683019, 17.131222], [7.668936, 0.127801, 18.025047], [1.900368, 1.819027, 18.80283], [5.747103, -0.761716, 19.706865], [5.777609, 1.744593, 0.897259], [7.702038, 3.436242, 1.681019], [7.696959, 0.887033, 2.596494], [5.774935, 2.582751, 3.483406], [5.777448, 0.039482, 4.166326], [7.674725, 1.736766, 14.340744], [1.913471, 3.439056, 13.154038], [5.756974, 0.910545, 12.480826], [7.678941, 2.610878, 11.619255], [7.680036, 0.059374, 10.690865], [5.759264, 1.765559, 9.885345], [7.68374, 3.470132, 9.047923], [7.683039, 0.919606, 8.108612], [1.916956, 2.651034, 7.273247], [5.759105, 0.072307, 6.572605], [7.690624, 1.805982, 5.379704], [3.823709, 7.814852, 15.557575], [3.825879, 5.261946, 16.216241], [1.904401, 6.980603, 17.133611], [1.901385, 4.425836, 18.027294], [3.824492, 6.120083, 18.808652], [7.667651, 3.53706, 19.703071], [7.704796, 6.035185, 0.89986], [1.932615, 7.724988, 1.704176], [1.931556, 5.156863, 2.595562], [7.68297, 6.910244, 3.440513], [7.668204, 4.349726, 4.167706], [1.908907, 6.03731, 14.344169], [3.83318, 7.742334, 13.155842], [7.67819, 5.209866, 12.480686], [1.914009, 6.913092, 11.613448], [1.914463, 4.348857, 10.710342], [7.685127, 6.057645, 9.882324], [1.915248, 7.758484, 9.027002], [1.916183, 5.190101, 8.108652], [3.84912, 6.929029, 7.330188], [7.652004, 4.379733, 6.568531], [1.924205, 6.098466, 5.378927]]}, "relaxed_by_dft_angstrom": {"symbols": ["Ir", "Ir", "Ir", "Ir", "Ir", "Ir", "Ir", "Ir", "Ir", "Ir", "Ir", "Ir", "Ir", "Ir", "Ir", "Ir", "Ir", "Ir", "Ir", "Ir", "Ir", "Ir", "Ir", "Ir", "Ir", "Ir", "Ir", "Ir", "Ir", "Ir", "Ir", "Ir", "Ir", "Ir", "Ir", "Ir", "Ir", "Ir", "Ir", "Ir", "Ir", "Ir", "Ir", "Ir", "Ir", "Ir", "Ir", "Ir", "Ir", "Ir", "Ir", "Ir", "Ir", "Ir", "Ir", "Ir", "Ir", "Ir", "Ir", "Ir", "Ir", "Ir", "Ir", "Ir", "Ir", "Ir", "Ir", "Ir", "Ir", "Ir", "Ir", "Ir", "Ir", "Ir", "Ir", "Ir", "Ir", "Ir", "Ir", "Ir", "Ir", "Ir", "Ir", "Ir", "Ir", "Ir", "Ir", "Mg"], "cell": [[7.6886, 0.0, 0.0], [0.0, 8.596116, 0.0], [1.890114, -0.787977, 19.69206]], "positions": [[5.744116, 3.512054, 15.556321], [5.751052, 0.961855, 16.214497], [3.822843, 2.681251, 17.135842], [3.823362, 0.127047, 18.034387], [5.746815, 1.820974, 18.80418], [9.588565, -0.759888, 19.709285], [1.93164, 1.744991, 0.909633], [3.848041, 3.440128, 1.684386], [3.855374, 0.889257, 2.592741], [1.929705, 2.637124, 3.495495], [1.93152, 0.07419, 4.167527], [3.830575, 1.733904, 14.342944], [5.759943, 3.442396, 13.157618], [1.913948, 0.912319, 12.466858], [3.838033, 2.612049, 11.620455], [3.837199, 0.058131, 10.690579], [1.91646, 1.763107, 9.87084], [3.834545, 3.467804, 9.046469], [3.839322, 0.917695, 8.111828], [5.762673, 2.603932, 7.291899], [1.916939, 0.087346, 6.565689], [3.843976, 1.799409, 5.377107], [7.668506, 7.806596, 15.556618], [7.66861, 5.258467, 16.211601], [5.74337, 6.982796, 17.136423], [5.74709, 4.426319, 18.025162], [7.666495, 6.116558, 18.799639], [3.822756, 3.530207, 19.684128], [3.846143, 6.037968, 0.900795], [5.775861, 7.749125, 1.659174], [5.774967, 5.185539, 2.569401], [3.877689, 6.913039, 3.438348], [3.890436, 4.345338, 4.1726], [5.752799, 6.034946, 14.342503], [7.68374, 7.744617, 13.154735], [3.838843, 5.208437, 12.479843], [5.759217, 6.907557, 11.622948], [5.760325, 4.35767, 10.693938], [3.832507, 6.056468, 9.880851], [5.76054, 7.774817, 9.06621], [5.762035, 5.215239, 8.138947], [7.664289, 6.927328, 7.330754], [3.87706, 4.368301, 6.56764], [5.768557, 6.116502, 5.378699], [1.901213, 3.509959, 15.555855], [1.89884, 0.961231, 16.214867], [7.668648, 2.685536, 17.134303], [7.667267, 0.130188, 18.025468], [1.89878, 1.821118, 18.804745], [5.74479, -0.759866, 19.709923], [5.776128, 1.74896, 0.895868], [7.703452, 3.440195, 1.684372], [7.694709, 0.88886, 2.593218], [5.774063, 2.585878, 3.482229], [5.775401, 0.048482, 4.164707], [7.676594, 1.731897, 14.340583], [1.915866, 3.443319, 13.154912], [5.758717, 0.910109, 12.48042], [7.680213, 2.611954, 11.620529], [7.683069, 0.058325, 10.688756], [5.760414, 1.76542, 9.883535], [7.68711, 3.467956, 9.046735], [7.684832, 0.918045, 8.11198], [1.918074, 2.647079, 7.273592], [5.761506, 0.077862, 6.573363], [7.693048, 1.799366, 5.376269], [3.82228, 7.812859, 15.558465], [3.824926, 5.261645, 16.215704], [1.90442, 6.981873, 17.13703], [1.89927, 4.428098, 18.028117], [3.823623, 6.120628, 18.812431], [7.666489, 3.541765, 19.707354], [7.706185, 6.03804, 0.90058], [1.931345, 7.725069, 1.711521], [1.930857, 5.159651, 2.613039], [7.671384, 6.912822, 3.438115], [7.659064, 4.344228, 4.172659], [1.909825, 6.03244, 14.342907], [3.836179, 7.742774, 13.156331], [7.678287, 5.208502, 12.481468], [1.914846, 6.912898, 11.612795], [1.915824, 4.349174, 10.711376], [7.688571, 6.056616, 9.881244], [1.916728, 7.75178, 9.023157], [1.917449, 5.188487, 8.092607], [3.860428, 6.927452, 7.330928], [7.647277, 4.368809, 6.567619], [1.924397, 6.097526, 5.36655]]}}, {"cell": "Σ5(210) tilt boundary with one Mg", "site": "in place of one Ir, 0.3 Å from site 4, 11 neighbours at 2.67–2.98 Å and the next at 3.47", "energy_from_the_grain_eV": -0.342, "k_mesh": [4, 4, 2], "energy_eV": -1041452.3750121443, "stress_GPa": [[3.6505, 0.0213, -0.1318], [0.0213, 4.2345, -0.1136], [-0.1318, -0.1136, -0.751]], "total_site_moment_bohr_magnetons": 0.0, "start_made_by": "relaxation in the learned potential PET-OMat", "start_angstrom": {"symbols": ["Ir", "Ir", "Ir", "Ir", "Ir", "Ir", "Ir", "Ir", "Ir", "Ir", "Ir", "Ir", "Ir", "Ir", "Ir", "Ir", "Ir", "Ir", "Ir", "Ir", "Ir", "Ir", "Ir", "Ir", "Ir", "Ir", "Ir", "Ir", "Ir", "Ir", "Ir", "Ir", "Ir", "Ir", "Ir", "Ir", "Ir", "Ir", "Ir", "Ir", "Ir", "Ir", "Ir", "Ir", "Ir", "Mg", "Ir", "Ir", "Ir", "Ir", "Ir", "Ir", "Ir", "Ir", "Ir", "Ir", "Ir", "Ir", "Ir", "Ir", "Ir", "Ir", "Ir", "Ir", "Ir", "Ir", "Ir", "Ir", "Ir", "Ir", "Ir", "Ir", "Ir", "Ir", "Ir", "Ir", "Ir", "Ir", "Ir", "Ir", "Ir", "Ir", "Ir", "Ir", "Ir", "Ir", "Ir", "Ir"], "cell": [[7.6886, 0.0, 0.0], [0.0, 8.596116, 0.0], [1.890114, -0.787977, 19.69206]], "positions": [[5.749053, 3.431066, 15.568754], [5.748624, 0.897065, 16.215946], [3.807708, 2.608094, 17.128974], [3.819698, 0.050514, 18.025485], [5.74894, 1.744742, 18.803419], [9.5919, -0.829041, 19.693573], [1.934906, 1.670092, 0.912806], [3.857452, 3.362235, 1.68514], [3.856818, 0.818814, 2.597668], [1.935988, 2.540171, 3.51646], [1.934069, -0.023836, 4.170112], [3.912573, 1.796504, 14.316749], [5.755478, 3.557593, 13.146966], [1.910689, 0.995389, 12.490336], [3.829765, 2.700421, 11.608307], [3.829939, 0.146281, 10.683398], [1.912483, 1.852259, 9.866265], [3.836851, 3.556243, 9.032914], [3.836029, 0.993217, 8.10943], [5.759548, 2.690106, 7.262484], [1.911854, 0.1695, 6.571935], [3.841541, 1.824412, 5.417982], [7.596109, 7.689777, 15.566519], [7.664353, 5.191077, 16.230264], [5.749443, 6.915475, 17.192235], [5.748787, 4.348892, 18.033449], [7.678781, 6.031782, 18.813996], [3.82312, 3.457339, 19.713863], [3.857853, 5.963633, 0.920126], [5.775731, 7.66444, 1.682509], [5.776088, 5.114487, 2.594077], [3.855429, 6.838864, 3.513061], [3.858536, 4.272398, 4.17274], [5.751805, 6.0014, 14.341757], [7.686454, 7.866893, 13.17261], [3.829647, 5.299627, 12.471365], [5.755826, 6.999771, 11.621028], [5.756314, 4.448504, 10.68507], [3.835017, 6.148824, 9.874341], [5.75711, 7.854351, 9.036803], [5.758575, 5.291664, 8.112149], [7.680258, 6.986612, 7.266149], [3.833079, 4.47116, 6.572898], [5.764491, 6.121002, 5.410816], [1.904248, 3.479422, 15.562052], [1.906861, 0.83543, 15.956095], [7.689681, 2.607383, 17.128677], [7.676603, 0.049727, 18.026505], [1.904146, 1.73831, 18.798128], [5.747658, -0.828622, 19.726274], [5.780985, 1.670401, 0.913041], [7.701609, 3.365512, 1.699935], [7.70132, 0.814273, 2.58334], [5.77572, 2.540259, 3.516558], [5.783128, -0.023197, 4.17002], [7.592056, 1.7956, 14.318713], [1.911835, 3.532292, 13.169426], [5.75537, 0.984737, 12.430894], [7.681872, 2.700477, 11.608713], [7.683284, 0.146486, 10.683496], [5.756507, 1.849773, 9.863402], [7.677327, 3.555449, 9.034293], [7.680114, 0.993234, 8.109939], [1.913961, 2.689319, 7.267048], [5.756705, 0.168741, 6.571723], [7.686608, 1.822041, 5.412759], [3.902919, 7.68727, 15.566598], [3.835565, 5.189834, 16.230469], [1.904978, 6.910584, 17.114068], [1.903801, 4.326007, 18.036179], [3.818634, 6.031932, 18.813737], [7.672344, 3.457621, 19.71426], [7.702179, 5.964109, 0.926081], [1.93931, 7.664431, 1.682412], [1.937807, 5.113957, 2.593451], [7.700408, 6.84029, 3.50881], [7.703093, 4.27365, 4.16786], [1.906662, 6.07928, 14.378659], [3.825164, 7.867512, 13.172667], [7.680658, 5.299559, 12.471349], [1.911597, 7.00587, 11.614018], [1.912473, 4.447104, 10.692377], [7.678344, 6.148646, 9.874346], [1.912886, 7.852187, 9.034059], [1.913294, 5.289529, 8.118294], [3.837467, 6.98706, 7.266453], [7.679868, 4.471093, 6.570768], [1.919114, 6.121538, 5.414923]]}, "relaxed_by_dft_angstrom": {"symbols": ["Ir", "Ir", "Ir", "Ir", "Ir", "Ir", "Ir", "Ir", "Ir", "Ir", "Ir", "Ir", "Ir", "Ir", "Ir", "Ir", "Ir", "Ir", "Ir", "Ir", "Ir", "Ir", "Ir", "Ir", "Ir", "Ir", "Ir", "Ir", "Ir", "Ir", "Ir", "Ir", "Ir", "Ir", "Ir", "Ir", "Ir", "Ir", "Ir", "Ir", "Ir", "Ir", "Ir", "Ir", "Ir", "Mg", "Ir", "Ir", "Ir", "Ir", "Ir", "Ir", "Ir", "Ir", "Ir", "Ir", "Ir", "Ir", "Ir", "Ir", "Ir", "Ir", "Ir", "Ir", "Ir", "Ir", "Ir", "Ir", "Ir", "Ir", "Ir", "Ir", "Ir", "Ir", "Ir", "Ir", "Ir", "Ir", "Ir", "Ir", "Ir", "Ir", "Ir", "Ir", "Ir", "Ir", "Ir", "Ir"], "cell": [[7.6886, 0.0, 0.0], [0.0, 8.596116, 0.0], [1.890114, -0.787977, 19.69206]], "positions": [[5.748427, 3.428724, 15.574422], [5.748303, 0.892756, 16.217132], [3.807073, 2.59717, 17.12222], [3.820726, 0.041456, 18.024938], [5.746511, 1.740931, 18.80575], [9.590783, -0.836332, 19.692688], [1.930077, 1.661987, 0.906113], [3.855527, 3.350254, 1.678345], [3.854676, 0.815118, 2.595049], [1.935197, 2.534415, 3.517039], [1.934133, -0.034345, 4.171175], [3.927543, 1.799493, 14.320804], [5.757448, 3.558325, 13.144584], [1.912781, 1.005151, 12.482798], [3.833084, 2.708304, 11.608014], [3.834406, 0.154372, 10.68183], [1.914999, 1.862209, 9.866652], [3.838616, 3.56472, 9.031595], [3.838383, 1.002765, 8.10321], [5.760619, 2.696708, 7.264551], [1.912835, 0.180851, 6.571126], [3.84431, 1.827906, 5.42435], [7.589951, 7.68012, 15.566283], [7.667239, 5.184928, 16.21921], [5.747762, 6.905271, 17.190636], [5.74731, 4.348513, 18.030378], [7.676959, 6.019505, 18.809745], [3.82355, 3.450625, 19.714731], [3.855912, 5.951569, 0.923066], [5.774041, 7.657086, 1.677971], [5.775007, 5.110372, 2.595967], [3.853455, 6.831868, 3.517769], [3.856789, 4.26375, 4.174589], [5.752052, 5.990015, 14.361984], [7.698234, 7.869515, 13.16959], [3.828251, 5.303731, 12.476966], [5.757402, 7.005163, 11.627121], [5.75809, 4.46024, 10.683936], [3.837385, 6.157707, 9.874935], [5.758393, 7.862007, 9.034152], [5.760428, 5.300465, 8.108416], [7.682793, 6.994259, 7.267663], [3.836739, 4.476992, 6.572876], [5.766003, 6.127964, 5.418715], [1.902522, 3.489281, 15.564375], [1.906271, 0.847786, 15.949303], [7.68847, 2.596177, 17.122004], [7.67302, 0.041525, 18.025671], [1.902748, 1.726337, 18.793019], [5.74603, -0.840096, 19.727448], [5.781769, 1.661628, 0.905714], [7.699555, 3.359446, 1.705373], [7.699481, 0.810028, 2.583377], [5.771448, 2.534892, 3.517295], [5.778663, -0.031292, 4.171181], [7.577888, 1.799376, 14.324946], [1.913899, 3.539796, 13.16965], [5.756861, 0.989876, 12.443889], [7.681455, 2.708194, 11.607607], [7.682179, 0.15499, 10.682002], [5.757567, 1.857263, 9.866531], [7.679401, 3.56294, 9.033648], [7.681818, 1.003822, 8.106999], [1.916116, 2.696248, 7.267978], [5.761738, 0.175442, 6.572398], [7.686226, 1.829848, 5.424229], [3.906444, 7.678376, 15.566335], [3.82947, 5.184106, 16.218303], [1.903442, 6.90668, 17.115253], [1.902847, 4.312644, 18.040804], [3.817236, 6.019573, 18.809574], [7.66891, 3.450377, 19.714994], [7.700155, 5.95384, 0.924555], [1.937029, 7.65714, 1.678164], [1.935026, 5.110075, 2.596345], [7.697172, 6.833346, 3.510995], [7.700753, 4.262448, 4.171364], [1.907139, 6.099621, 14.38226], [3.817894, 7.869115, 13.169344], [7.685638, 5.304026, 12.477843], [1.913004, 7.015138, 11.602804], [1.914199, 4.454341, 10.690376], [7.679365, 6.157255, 9.875733], [1.915019, 7.860005, 9.032245], [1.915173, 5.300109, 8.112479], [3.83814, 6.992261, 7.266698], [7.681651, 4.480466, 6.571463], [1.919842, 6.12687, 5.422147]]}}, {"cell": "Σ5(210) tilt boundary with one Mg", "site": "in place of one Ir, 0.3 Å from site 5, 11 neighbours at 2.66–3.03 Å and the next at 3.44", "energy_from_the_grain_eV": -0.269, "k_mesh": [4, 4, 2], "energy_eV": -1041452.3023942801, "stress_GPa": [[3.7646, 0.0025, -0.1247], [0.0025, 4.2709, -0.498], [-0.1247, -0.498, -0.6875]], "total_site_moment_bohr_magnetons": 0.0, "start_made_by": "relaxation in the learned potential PET-OMat", "start_angstrom": {"symbols": ["Ir", "Ir", "Ir", "Ir", "Ir", "Ir", "Ir", "Ir", "Ir", "Ir", "Ir", "Ir", "Ir", "Ir", "Ir", "Ir", "Ir", "Ir", "Ir", "Ir", "Ir", "Ir", "Ir", "Ir", "Ir", "Ir", "Ir", "Ir", "Ir", "Ir", "Ir", "Ir", "Ir", "Ir", "Ir", "Ir", "Ir", "Ir", "Ir", "Ir", "Ir", "Ir", "Ir", "Ir", "Ir", "Ir", "Ir", "Ir", "Ir", "Ir", "Ir", "Ir", "Ir", "Ir", "Ir", "Ir", "Ir", "Ir", "Ir", "Ir", "Ir", "Ir", "Ir", "Mg", "Ir", "Ir", "Ir", "Ir", "Ir", "Ir", "Ir", "Ir", "Ir", "Ir", "Ir", "Ir", "Ir", "Ir", "Ir", "Ir", "Ir", "Ir", "Ir", "Ir", "Ir", "Ir", "Ir", "Ir"], "cell": [[7.6886, 0.0, 0.0], [0.0, 8.596116, 0.0], [1.890114, -0.787977, 19.69206]], "positions": [[5.745173, 3.441674, 15.562252], [5.747624, 0.905506, 16.222836], [3.823646, 2.619021, 17.135632], [3.823533, 0.054007, 18.033982], [5.745424, 1.74826, 18.810439], [9.587576, -0.834232, 19.711986], [1.932216, 1.662311, 0.914467], [3.849878, 3.360589, 1.684427], [3.849399, 0.810184, 2.594384], [1.929913, 2.528684, 3.539099], [1.933049, -0.030943, 4.182842], [3.827089, 1.742166, 14.38037], [5.759459, 3.526787, 13.161067], [1.91478, 0.991637, 12.484599], [3.835115, 2.698459, 11.600186], [3.834797, 0.158383, 10.688207], [1.915542, 1.853609, 9.860901], [3.831766, 3.558882, 9.026532], [3.8136, 1.014627, 8.100487], [5.761302, 2.692197, 7.264021], [1.916197, 0.132005, 6.576064], [3.921919, 1.748275, 5.344894], [7.666402, 7.737223, 15.560215], [7.66983, 5.203024, 16.22003], [5.746489, 6.914704, 17.136491], [5.746696, 4.3531, 18.034939], [7.667864, 6.045792, 18.812922], [3.822499, 3.465652, 19.712217], [3.854996, 5.962293, 0.922091], [5.776504, 7.655435, 1.688486], [5.775713, 5.10591, 2.603509], [3.850782, 6.820393, 3.515505], [3.846203, 4.236649, 4.188015], [5.749878, 6.039348, 14.377328], [7.681061, 7.838917, 13.159273], [3.84255, 5.28634, 12.457093], [5.759282, 7.001024, 11.614755], [5.760042, 4.449604, 10.702847], [3.832235, 6.162528, 9.873775], [5.760885, 7.855778, 9.040643], [5.762394, 5.299453, 8.164021], [7.678476, 6.999594, 7.281505], [3.911164, 4.521726, 6.576578], [5.766385, 6.159183, 5.397001], [1.901012, 3.441178, 15.556512], [1.902654, 0.905436, 16.225443], [7.668796, 2.619566, 17.135505], [7.667819, 0.054036, 18.03191], [1.901015, 1.74825, 18.810541], [5.746027, -0.834187, 19.711649], [5.776549, 1.664369, 0.912634], [7.703003, 3.36023, 1.684776], [7.702027, 0.80964, 2.595264], [5.775277, 2.54386, 3.475155], [5.775433, -0.045513, 4.163791], [7.673545, 1.741777, 14.380184], [1.916188, 3.541044, 13.150996], [5.758547, 0.990405, 12.459347], [7.683734, 2.698116, 11.601692], [7.68563, 0.158269, 10.688426], [5.760682, 1.854419, 9.861209], [7.687892, 3.559476, 9.028606], [7.710563, 1.016711, 8.099856], [1.922102, 2.76604, 6.956658], [5.761979, 0.176091, 6.585949], [7.611249, 1.751378, 5.352209], [3.824187, 7.737242, 15.562336], [3.824794, 5.2033, 16.222944], [1.901682, 6.914937, 17.135243], [1.900374, 4.352304, 18.032083], [3.822918, 6.046591, 18.816334], [7.666846, 3.464288, 19.71474], [7.698151, 5.962019, 0.921508], [1.931935, 7.653802, 1.693067], [1.931503, 5.098448, 2.597702], [7.698415, 6.82072, 3.516485], [7.706828, 4.237387, 4.187923], [1.906467, 6.040707, 14.371214], [3.838891, 7.839416, 13.160014], [7.674789, 5.28597, 12.457386], [1.915277, 6.997631, 11.620826], [1.91581, 4.442335, 10.666291], [7.688752, 6.162851, 9.874154], [1.915637, 7.87977, 9.036133], [1.917603, 5.290454, 8.09093], [3.846681, 7.001658, 7.281937], [7.612909, 4.517967, 6.576181], [1.921372, 6.079772, 5.41311]]}, "relaxed_by_dft_angstrom": {"symbols": ["Ir", "Ir", "Ir", "Ir", "Ir", "Ir", "Ir", "Ir", "Ir", "Ir", "Ir", "Ir", "Ir", "Ir", "Ir", "Ir", "Ir", "Ir", "Ir", "Ir", "Ir", "Ir", "Ir", "Ir", "Ir", "Ir", "Ir", "Ir", "Ir", "Ir", "Ir", "Ir", "Ir", "Ir", "Ir", "Ir", "Ir", "Ir", "Ir", "Ir", "Ir", "Ir", "Ir", "Ir", "Ir", "Ir", "Ir", "Ir", "Ir", "Ir", "Ir", "Ir", "Ir", "Ir", "Ir", "Ir", "Ir", "Ir", "Ir", "Ir", "Ir", "Ir", "Ir", "Mg", "Ir", "Ir", "Ir", "Ir", "Ir", "Ir", "Ir", "Ir", "Ir", "Ir", "Ir", "Ir", "Ir", "Ir", "Ir", "Ir", "Ir", "Ir", "Ir", "Ir", "Ir", "Ir", "Ir", "Ir"], "cell": [[7.6886, 0.0, 0.0], [0.0, 8.596116, 0.0], [1.890114, -0.787977, 19.69206]], "positions": [[5.744772, 3.436629, 15.563328], [5.747098, 0.901696, 16.219075], [3.824503, 2.61531, 17.134767], [3.822403, 0.048725, 18.034805], [5.744324, 1.743613, 18.809503], [9.587561, -0.834587, 19.7127], [1.931795, 1.661785, 0.916144], [3.851926, 3.362113, 1.686768], [3.850761, 0.811765, 2.596085], [1.929472, 2.526197, 3.533654], [1.932922, -0.028954, 4.180864], [3.827028, 1.745978, 14.388276], [5.760795, 3.530869, 13.158578], [1.914143, 0.98961, 12.493285], [3.829842, 2.699827, 11.595584], [3.835166, 0.163819, 10.685089], [1.916692, 1.856081, 9.857486], [3.83881, 3.558815, 9.028388], [3.813065, 1.022701, 8.085663], [5.762477, 2.68838, 7.265616], [1.915961, 0.118551, 6.577918], [3.930255, 1.750856, 5.349814], [7.665471, 7.729808, 15.561584], [7.668982, 5.198575, 16.221217], [5.745031, 6.912162, 17.136123], [5.744969, 4.348503, 18.037859], [7.667068, 6.042636, 18.812263], [3.822026, 3.463286, 19.715888], [3.855673, 5.960966, 0.921058], [5.775958, 7.653957, 1.689753], [5.77498, 5.111363, 2.615289], [3.847913, 6.825517, 3.520558], [3.83922, 4.247241, 4.186334], [5.750304, 6.03592, 14.389108], [7.681626, 7.842902, 13.16111], [3.841998, 5.286356, 12.451227], [5.760058, 7.003156, 11.61782], [5.760582, 4.457524, 10.701055], [3.83437, 6.167919, 9.868083], [5.761544, 7.84893, 9.041545], [5.76296, 5.307574, 8.153438], [7.682421, 6.995501, 7.269828], [3.91017, 4.512527, 6.576186], [5.767762, 6.169415, 5.401433], [1.900754, 3.434442, 15.560792], [1.901495, 0.901129, 16.222422], [7.666714, 2.617105, 17.134719], [7.667804, 0.049647, 18.032203], [1.900603, 1.744967, 18.809649], [5.745295, -0.834765, 19.71224], [5.775675, 1.664322, 0.912302], [7.699259, 3.361279, 1.686411], [7.69964, 0.810888, 2.596516], [5.774616, 2.546257, 3.488841], [5.775088, -0.027552, 4.164149], [7.673812, 1.746468, 14.388859], [1.917462, 3.544837, 13.153334], [5.759552, 0.996153, 12.450445], [7.690068, 2.700579, 11.595838], [7.686142, 0.164081, 10.685167], [5.760547, 1.851063, 9.864921], [7.682884, 3.558653, 9.028996], [7.7118, 1.024963, 8.085232], [1.921907, 2.750123, 6.967417], [5.763004, 0.159332, 6.59176], [7.604364, 1.754858, 5.358273], [3.824127, 7.732687, 15.562793], [3.823951, 5.198942, 16.223704], [1.901701, 6.911528, 17.132453], [1.900716, 4.34799, 18.034295], [3.822125, 6.043024, 18.814442], [7.666523, 3.463623, 19.714496], [7.695871, 5.960433, 0.920557], [1.930897, 7.655657, 1.692979], [1.930873, 5.100503, 2.593845], [7.70086, 6.826413, 3.520899], [7.712387, 4.248214, 4.186145], [1.906063, 6.041604, 14.385937], [3.840807, 7.841641, 13.160744], [7.676294, 5.286675, 12.451519], [1.915466, 7.004574, 11.6129], [1.916286, 4.449196, 10.66331], [7.68775, 6.16786, 9.868639], [1.917069, 7.885892, 9.038951], [1.918269, 5.293437, 8.088809], [3.842943, 6.996296, 7.268852], [7.615819, 4.509806, 6.576121], [1.922729, 6.06958, 5.41074]]}}, {"cell": "clean Σ9(221) tilt boundary", "k_mesh": [4, 4, 2], "energy_eV": -1147066.0286513057, "stress_GPa": [[1.8334, -0.0, -0.0], [-0.0, 0.2645, -0.0], [-0.0, -0.0, -0.5815]], "total_site_moment_bohr_magnetons": 0.0, "start_made_by": "relaxation in the learned potential PET-OMat", "start_angstrom": {"symbols": ["Ir", "Ir", "Ir", "Ir", "Ir", "Ir", "Ir", "Ir", "Ir", "Ir", "Ir", "Ir", "Ir", "Ir", "Ir", "Ir", "Ir", "Ir", "Ir", "Ir", "Ir", "Ir", "Ir", "Ir", "Ir", "Ir", "Ir", "Ir", "Ir", "Ir", "Ir", "Ir", "Ir", "Ir", "Ir", "Ir", "Ir", "Ir", "Ir", "Ir", "Ir", "Ir", "Ir", "Ir", "Ir", "Ir", "Ir", "Ir", "Ir", "Ir", "Ir", "Ir", "Ir", "Ir", "Ir", "Ir", "Ir", "Ir", "Ir", "Ir", "Ir", "Ir", "Ir", "Ir", "Ir", "Ir", "Ir", "Ir", "Ir", "Ir", "Ir", "Ir", "Ir", "Ir", "Ir", "Ir", "Ir", "Ir", "Ir", "Ir", "Ir", "Ir", "Ir", "Ir", "Ir", "Ir", "Ir", "Ir", "Ir", "Ir", "Ir", "Ir", "Ir", "Ir", "Ir", "Ir"], "cell": [[8.154992, 0.0, -0.0], [-0.0, 8.154992, -0.0], [0.0, 0.0, 21.099792]], "positions": [[0.678684, 7.547526, 16.382604], [2.037849, 1.568102, 17.001145], [0.678684, 3.905621, 17.550378], [2.037849, 6.122814, 18.220064], [0.678684, 0.233562, 18.90288], [2.037849, 2.520916, 19.515899], [0.678684, 4.768518, 20.141892], [2.037849, 7.015633, 20.797578], [0.678684, 1.164961, 0.329285], [2.037849, 3.412075, 0.98497], [0.678684, 5.659678, 1.610963], [2.037849, 7.947032, 2.223982], [0.678684, 2.05778, 2.906798], [2.037849, 4.274973, 3.576485], [0.678684, 6.612492, 4.125717], [2.037849, 0.633068, 4.744258], [2.037849, 3.47003, 15.294155], [0.678684, 5.645598, 14.675613], [2.037849, 7.983117, 14.126381], [0.678684, 2.045318, 13.456694], [2.037849, 4.311058, 12.773879], [0.678684, 6.598411, 12.160859], [2.037849, 0.691023, 11.534866], [0.678684, 2.938137, 10.879181], [2.037849, 5.242457, 10.247682], [0.678684, 7.489571, 9.591996], [2.037849, 1.582182, 8.966003], [0.678684, 3.869536, 8.352984], [2.037849, 6.135276, 7.670168], [0.678684, 0.197477, 7.000481], [2.037849, 2.534996, 6.451249], [0.678684, 4.710563, 5.832708], [3.397014, 7.547526, 16.382604], [4.75618, 1.568102, 17.001145], [3.397014, 3.905621, 17.550378], [4.75618, 6.122814, 18.220064], [3.397014, 0.233562, 18.90288], [4.75618, 2.520916, 19.515899], [3.397014, 4.768518, 20.141892], [4.75618, 7.015633, 20.797578], [3.397014, 1.164961, 0.329285], [4.75618, 3.412075, 0.98497], [3.397014, 5.659678, 1.610963], [4.75618, 7.947032, 2.223982], [3.397014, 2.05778, 2.906798], [4.75618, 4.274973, 3.576485], [3.397014, 6.612492, 4.125717], [4.75618, 0.633068, 4.744258], [4.75618, 3.47003, 15.294155], [3.397014, 5.645598, 14.675613], [4.75618, 7.983117, 14.126381], [3.397014, 2.045318, 13.456694], [4.75618, 4.311058, 12.773879], [3.397014, 6.598411, 12.160859], [4.75618, 0.691023, 11.534866], [3.397014, 2.938137, 10.879181], [4.75618, 5.242457, 10.247682], [3.397014, 7.489571, 9.591996], [4.75618, 1.582182, 8.966003], [3.397014, 3.869536, 8.352984], [4.75618, 6.135276, 7.670168], [3.397014, 0.197477, 7.000481], [4.75618, 2.534996, 6.451249], [3.397014, 4.710563, 5.832708], [6.115345, 7.547526, 16.382604], [7.47451, 1.568102, 17.001145], [6.115345, 3.905621, 17.550378], [7.47451, 6.122814, 18.220064], [6.115345, 0.233562, 18.90288], [7.47451, 2.520916, 19.515899], [6.115345, 4.768518, 20.141892], [7.47451, 7.015633, 20.797578], [6.115345, 1.164961, 0.329285], [7.47451, 3.412075, 0.98497], [6.115345, 5.659678, 1.610963], [7.47451, 7.947032, 2.223982], [6.115345, 2.05778, 2.906798], [7.47451, 4.274973, 3.576485], [6.115345, 6.612492, 4.125717], [7.47451, 0.633068, 4.744258], [7.47451, 3.47003, 15.294155], [6.115345, 5.645598, 14.675613], [7.47451, 7.983117, 14.126381], [6.115345, 2.045318, 13.456694], [7.47451, 4.311058, 12.773879], [6.115345, 6.598411, 12.160859], [7.47451, 0.691023, 11.534866], [6.115345, 2.938137, 10.879181], [7.47451, 5.242457, 10.247682], [6.115345, 7.489571, 9.591996], [7.47451, 1.582182, 8.966003], [6.115345, 3.869536, 8.352984], [7.47451, 6.135276, 7.670168], [6.115345, 0.197477, 7.000481], [7.47451, 2.534996, 6.451249], [6.115345, 4.710563, 5.832708]]}, "relaxed_by_dft_angstrom": {"symbols": ["Ir", "Ir", "Ir", "Ir", "Ir", "Ir", "Ir", "Ir", "Ir", "Ir", "Ir", "Ir", "Ir", "Ir", "Ir", "Ir", "Ir", "Ir", "Ir", "Ir", "Ir", "Ir", "Ir", "Ir", "Ir", "Ir", "Ir", "Ir", "Ir", "Ir", "Ir", "Ir", "Ir", "Ir", "Ir", "Ir", "Ir", "Ir", "Ir", "Ir", "Ir", "Ir", "Ir", "Ir", "Ir", "Ir", "Ir", "Ir", "Ir", "Ir", "Ir", "Ir", "Ir", "Ir", "Ir", "Ir", "Ir", "Ir", "Ir", "Ir", "Ir", "Ir", "Ir", "Ir", "Ir", "Ir", "Ir", "Ir", "Ir", "Ir", "Ir", "Ir", "Ir", "Ir", "Ir", "Ir", "Ir", "Ir", "Ir", "Ir", "Ir", "Ir", "Ir", "Ir", "Ir", "Ir", "Ir", "Ir", "Ir", "Ir", "Ir", "Ir", "Ir", "Ir", "Ir", "Ir"], "cell": [[8.154992, 0.0, 0.0], [0.0, 8.154992, 0.0], [0.0, 0.0, 21.099792]], "positions": [[0.678684, 7.545888, 16.38492], [2.037849, 1.570684, 17.001406], [0.678684, 3.912919, 17.555837], [2.037849, 6.133328, 18.237597], [0.678684, 0.245421, 18.905398], [2.037849, 2.519576, 19.513213], [0.678684, 4.77002, 20.144828], [2.037849, 7.016906, 20.796733], [0.678684, 1.163688, 0.330129], [2.037849, 3.410573, 0.982035], [0.678684, 5.661018, 1.613649], [2.037849, 7.935173, 2.221464], [0.678684, 2.047265, 2.889265], [2.037849, 4.267675, 3.571025], [0.678684, 6.609909, 4.125457], [2.037849, 0.634706, 4.741943], [2.037849, 3.468392, 15.291839], [0.678684, 5.64818, 14.675353], [2.037849, 7.990415, 14.120921], [0.678684, 2.055832, 13.439161], [2.037849, 4.322917, 12.77136], [0.678684, 6.597072, 12.163545], [2.037849, 0.692524, 11.531931], [0.678684, 2.93941, 10.880025], [2.037849, 5.241184, 10.246837], [0.678684, 7.488069, 9.594932], [2.037849, 1.583522, 8.963317], [0.678684, 3.857677, 8.355502], [2.037849, 6.124761, 7.687701], [0.678684, 0.190179, 7.005941], [2.037849, 2.532413, 6.45151], [0.678684, 4.712202, 5.835024], [3.397014, 7.545888, 16.38492], [4.75618, 1.570684, 17.001406], [3.397014, 3.912919, 17.555837], [4.75618, 6.133328, 18.237597], [3.397014, 0.245421, 18.905398], [4.75618, 2.519576, 19.513213], [3.397014, 4.77002, 20.144828], [4.75618, 7.016906, 20.796733], [3.397014, 1.163688, 0.330129], [4.75618, 3.410573, 0.982035], [3.397014, 5.661018, 1.613649], [4.75618, 7.935173, 2.221464], [3.397014, 2.047265, 2.889265], [4.75618, 4.267675, 3.571025], [3.397014, 6.609909, 4.125457], [4.75618, 0.634706, 4.741943], [4.75618, 3.468392, 15.291839], [3.397014, 5.64818, 14.675353], [4.75618, 7.990415, 14.120921], [3.397014, 2.055832, 13.439161], [4.75618, 4.322917, 12.77136], [3.397014, 6.597072, 12.163545], [4.75618, 0.692524, 11.531931], [3.397014, 2.93941, 10.880025], [4.75618, 5.241184, 10.246837], [3.397014, 7.488069, 9.594932], [4.75618, 1.583522, 8.963317], [3.397014, 3.857677, 8.355502], [4.75618, 6.124761, 7.687701], [3.397014, 0.190179, 7.005941], [4.75618, 2.532413, 6.45151], [3.397014, 4.712202, 5.835024], [6.115345, 7.545888, 16.38492], [7.47451, 1.570684, 17.001406], [6.115345, 3.912919, 17.555837], [7.47451, 6.133328, 18.237597], [6.115345, 0.245421, 18.905398], [7.47451, 2.519576, 19.513213], [6.115345, 4.77002, 20.144828], [7.47451, 7.016906, 20.796733], [6.115345, 1.163688, 0.330129], [7.47451, 3.410573, 0.982035], [6.115345, 5.661018, 1.613649], [7.47451, 7.935173, 2.221464], [6.115345, 2.047265, 2.889265], [7.47451, 4.267675, 3.571025], [6.115345, 6.609909, 4.125457], [7.47451, 0.634706, 4.741943], [7.47451, 3.468392, 15.291839], [6.115345, 5.64818, 14.675353], [7.47451, 7.990415, 14.120921], [6.115345, 2.055832, 13.439161], [7.47451, 4.322917, 12.77136], [6.115345, 6.597072, 12.163545], [7.47451, 0.692524, 11.531931], [6.115345, 2.93941, 10.880025], [7.47451, 5.241184, 10.246837], [6.115345, 7.488069, 9.594932], [7.47451, 1.583522, 8.963317], [6.115345, 3.857677, 8.355502], [7.47451, 6.124761, 7.687701], [6.115345, 0.190179, 7.005941], [7.47451, 2.532413, 6.45151], [6.115345, 4.712202, 5.835024]]}}, {"cell": "Σ9(221) tilt boundary with one Mg", "site": "in place of one Ir, 0.1 Å from site 6, with like sites only 2.70 Å apart, 12 neighbours at 2.68–2.79 Å and the next at 3.75", "energy_from_the_grain_eV": -0.198, "k_mesh": [4, 4, 2], "energy_eV": -1137044.7596433288, "stress_GPa": [[1.6517, -0.0, -0.0], [-0.0, 0.1497, -0.2995], [-0.0, -0.2995, -0.6773]], "total_site_moment_bohr_magnetons": 0.0, "start_made_by": "relaxation in the learned potential PET-OMat", "start_angstrom": {"symbols": ["Ir", "Ir", "Ir", "Ir", "Ir", "Ir", "Ir", "Ir", "Ir", "Ir", "Mg", "Ir", "Ir", "Ir", "Ir", "Ir", "Ir", "Ir", "Ir", "Ir", "Ir", "Ir", "Ir", "Ir", "Ir", "Ir", "Ir", "Ir", "Ir", "Ir", "Ir", "Ir", "Ir", "Ir", "Ir", "Ir", "Ir", "Ir", "Ir", "Ir", "Ir", "Ir", "Ir", "Ir", "Ir", "Ir", "Ir", "Ir", "Ir", "Ir", "Ir", "Ir", "Ir", "Ir", "Ir", "Ir", "Ir", "Ir", "Ir", "Ir", "Ir", "Ir", "Ir", "Ir", "Ir", "Ir", "Ir", "Ir", "Ir", "Ir", "Ir", "Ir", "Ir", "Ir", "Ir", "Ir", "Ir", "Ir", "Ir", "Ir", "Ir", "Ir", "Ir", "Ir", "Ir", "Ir", "Ir", "Ir", "Ir", "Ir", "Ir", "Ir", "Ir", "Ir", "Ir", "Ir"], "cell": [[8.154992, 0.0, 0.0], [0.0, 8.154992, 0.0], [0.0, 0.0, 21.099792]], "positions": [[0.679628, 7.546367, 16.388401], [2.037549, 1.570402, 16.99624], [0.679628, 3.917092, 17.557039], [2.040096, 6.13288, 18.236578], [0.679628, 0.243417, 18.909614], [2.038095, 2.510342, 19.517628], [0.679628, 4.760986, 20.133143], [2.04139, 7.01051, 20.787107], [0.679628, 1.145745, 0.338344], [2.043935, 3.387742, 0.97698], [0.679628, 5.644493, 1.687295], [2.047111, 7.941102, 2.22346], [0.679628, 2.056374, 2.881609], [2.044368, 4.23353, 3.606098], [0.679628, 6.639058, 4.17178], [2.045192, 0.644164, 4.743349], [2.037789, 3.478339, 15.298047], [0.679628, 5.656823, 14.676306], [2.039038, 8.000918, 14.125749], [0.679628, 2.066127, 13.442997], [2.039045, 4.332618, 12.775381], [0.679628, 6.608645, 12.167183], [2.038563, 0.70531, 11.537168], [0.679628, 2.952666, 10.884159], [2.038564, 5.253057, 10.250071], [0.679628, 7.5026, 9.600715], [2.038793, 1.598973, 8.967787], [0.679628, 3.872346, 8.354281], [2.037049, 6.141918, 7.69545], [0.679628, 0.211607, 7.015166], [2.041057, 2.547516, 6.451588], [0.679628, 4.722564, 5.831686], [3.400445, 7.547437, 16.382912], [4.757124, 1.573052, 17.024628], [3.397459, 3.909971, 17.56421], [4.757124, 6.129633, 18.243691], [3.402284, 0.244019, 18.895264], [4.757124, 2.52458, 19.523571], [3.385016, 4.770355, 20.163834], [4.757124, 7.022123, 20.811037], [3.401569, 1.140738, 0.329056], [4.757124, 3.410668, 0.984965], [3.392297, 5.651005, 1.619216], [4.757124, 7.919837, 2.230027], [3.403154, 2.05158, 2.892939], [4.757124, 4.244734, 3.582408], [3.381591, 6.600544, 4.108983], [4.757124, 0.620027, 4.749873], [4.757124, 3.47449, 15.299215], [3.398076, 5.655743, 14.676184], [4.757124, 7.997182, 14.119919], [3.399017, 2.065794, 13.444955], [4.757124, 4.332523, 12.775659], [3.39742, 6.60781, 12.166184], [4.757124, 0.703591, 11.533858], [3.397833, 2.950993, 10.885412], [4.757124, 5.253543, 10.251001], [3.398193, 7.502375, 9.599835], [4.757124, 1.598988, 8.966374], [3.398236, 3.869151, 8.360753], [4.757124, 6.141071, 7.691172], [3.397442, 0.208691, 7.015288], [4.757124, 2.545926, 6.446585], [3.401588, 4.736307, 5.848525], [6.113803, 7.547437, 16.382912], [7.476699, 1.570402, 16.99624], [6.116789, 3.909971, 17.56421], [7.474151, 6.13288, 18.236578], [6.111964, 0.244019, 18.895264], [7.476153, 2.510342, 19.517628], [6.129231, 4.770355, 20.163834], [7.472858, 7.01051, 20.787107], [6.112679, 1.140738, 0.329056], [7.470313, 3.387742, 0.97698], [6.121951, 5.651005, 1.619216], [7.467137, 7.941102, 2.22346], [6.111094, 2.05158, 2.892939], [7.46988, 4.23353, 3.606098], [6.132656, 6.600544, 4.108983], [7.469055, 0.644164, 4.743349], [7.476458, 3.478339, 15.298047], [6.116172, 5.655743, 14.676184], [7.475209, 8.000918, 14.125749], [6.115231, 2.065794, 13.444955], [7.475203, 4.332618, 12.775381], [6.116828, 6.60781, 12.166184], [7.475685, 0.70531, 11.537168], [6.116415, 2.950993, 10.885412], [7.475683, 5.253057, 10.250071], [6.116054, 7.502375, 9.599835], [7.475455, 1.598973, 8.967787], [6.116011, 3.869151, 8.360753], [7.477199, 6.141918, 7.69545], [6.116806, 0.208691, 7.015288], [7.47319, 2.547516, 6.451588], [6.11266, 4.736307, 5.848525]]}, "relaxed_by_dft_angstrom": {"symbols": ["Ir", "Ir", "Ir", "Ir", "Ir", "Ir", "Ir", "Ir", "Ir", "Ir", "Mg", "Ir", "Ir", "Ir", "Ir", "Ir", "Ir", "Ir", "Ir", "Ir", "Ir", "Ir", "Ir", "Ir", "Ir", "Ir", "Ir", "Ir", "Ir", "Ir", "Ir", "Ir", "Ir", "Ir", "Ir", "Ir", "Ir", "Ir", "Ir", "Ir", "Ir", "Ir", "Ir", "Ir", "Ir", "Ir", "Ir", "Ir", "Ir", "Ir", "Ir", "Ir", "Ir", "Ir", "Ir", "Ir", "Ir", "Ir", "Ir", "Ir", "Ir", "Ir", "Ir", "Ir", "Ir", "Ir", "Ir", "Ir", "Ir", "Ir", "Ir", "Ir", "Ir", "Ir", "Ir", "Ir", "Ir", "Ir", "Ir", "Ir", "Ir", "Ir", "Ir", "Ir", "Ir", "Ir", "Ir", "Ir", "Ir", "Ir", "Ir", "Ir", "Ir", "Ir", "Ir", "Ir"], "cell": [[8.154992, 0.0, 0.0], [0.0, 8.154992, 0.0], [0.0, 0.0, 21.099792]], "positions": [[0.679628, 7.541351, 16.392088], [2.038442, 1.56714, 16.993187], [0.679628, 3.91757, 17.552139], [2.038575, 6.12942, 18.233863], [0.679628, 0.245192, 18.908151], [2.037356, 2.507269, 19.517291], [0.679628, 4.757298, 20.139744], [2.033659, 7.00877, 20.788246], [0.679628, 1.142831, 0.339528], [2.043783, 3.383434, 0.974722], [0.679628, 5.629171, 1.687487], [2.044582, 7.937983, 2.226254], [0.679628, 2.056907, 2.884425], [2.041935, 4.234185, 3.612162], [0.679628, 6.632999, 4.171661], [2.046286, 0.640857, 4.744765], [2.040121, 3.480059, 15.297521], [0.679628, 5.658025, 14.673933], [2.038376, 8.00409, 14.128612], [0.679628, 2.068953, 13.446966], [2.038643, 4.334579, 12.77317], [0.679628, 6.610653, 12.166414], [2.038031, 0.707574, 11.538085], [0.679628, 2.953893, 10.88308], [2.039861, 5.256422, 10.249789], [0.679628, 7.507231, 9.600809], [2.038615, 1.60151, 8.968708], [0.679628, 3.875165, 8.356508], [2.037298, 6.147609, 7.693585], [0.679628, 0.212643, 7.008742], [2.038192, 2.551068, 6.447723], [0.679628, 4.728899, 5.839794], [3.400533, 7.54138, 16.384461], [4.757124, 1.5709, 17.026096], [3.396226, 3.905444, 17.565232], [4.757124, 6.123635, 18.243469], [3.404093, 0.241283, 18.894121], [4.757124, 2.524104, 19.523791], [3.387359, 4.76817, 20.168448], [4.757124, 7.015935, 20.808879], [3.404881, 1.131679, 0.331042], [4.757124, 3.412575, 0.989022], [3.380902, 5.647912, 1.62259], [4.757124, 7.915966, 2.224965], [3.401953, 2.051365, 2.890269], [4.757124, 4.23851, 3.590717], [3.382164, 6.599682, 4.104264], [4.757124, 0.62218, 4.747139], [4.757124, 3.474811, 15.297602], [3.398482, 5.657668, 14.674672], [4.757124, 8.002071, 14.121793], [3.399395, 2.067583, 13.445553], [4.757124, 4.333012, 12.774959], [3.397548, 6.610895, 12.16577], [4.757124, 0.705211, 11.534168], [3.398121, 2.952498, 10.883089], [4.757124, 5.256684, 10.251248], [3.39816, 7.506275, 9.59997], [4.757124, 1.602612, 8.964524], [3.397596, 3.874909, 8.356816], [4.757124, 6.148755, 7.69033], [3.398823, 0.211965, 7.014168], [4.757124, 2.550754, 6.441527], [3.401981, 4.742347, 5.850085], [6.113715, 7.54138, 16.384461], [7.475806, 1.56714, 16.993187], [6.118022, 3.905444, 17.565232], [7.475673, 6.12942, 18.233863], [6.110154, 0.241283, 18.894121], [7.476891, 2.507269, 19.517291], [6.126889, 4.76817, 20.168448], [7.480589, 7.00877, 20.788246], [6.109366, 1.131679, 0.331042], [7.470465, 3.383434, 0.974722], [6.133346, 5.647912, 1.62259], [7.469666, 7.937983, 2.226254], [6.112295, 2.051365, 2.890269], [7.472313, 4.234185, 3.612162], [6.132084, 6.599682, 4.104264], [7.467962, 0.640857, 4.744765], [7.474127, 3.480059, 15.297521], [6.115766, 5.657668, 14.674672], [7.475872, 8.00409, 14.128612], [6.114852, 2.067583, 13.445553], [7.475605, 4.334579, 12.77317], [6.116699, 6.610895, 12.16577], [7.476216, 0.707574, 11.538085], [6.116126, 2.952498, 10.883089], [7.474387, 5.256422, 10.249789], [6.116088, 7.506275, 9.59997], [7.475633, 1.60151, 8.968708], [6.116652, 3.874909, 8.356816], [7.476949, 6.147609, 7.693585], [6.115425, 0.211965, 7.014168], [7.476056, 2.551068, 6.447723], [6.112266, 4.742347, 5.850085]]}}, {"cell": "Σ9(221) tilt boundary with one Mg", "site": "in place of one Ir, 0.2 Å from site 2, with like sites only 2.72 Å apart, 11 neighbours at 2.55–3.11 Å and the next at 3.62", "energy_from_the_grain_eV": -0.106, "k_mesh": [4, 4, 2], "energy_eV": -1137044.6673756281, "stress_GPa": [[1.6474, -0.0, -0.0], [-0.0, -0.2755, -0.491], [-0.0, -0.491, -0.7318]], "total_site_moment_bohr_magnetons": 0.0, "start_made_by": "relaxation in the learned potential PET-OMat", "start_angstrom": {"symbols": ["Ir", "Ir", "Ir", "Ir", "Ir", "Ir", "Ir", "Ir", "Ir", "Ir", "Ir", "Ir", "Ir", "Ir", "Ir", "Ir", "Ir", "Ir", "Ir", "Ir", "Ir", "Ir", "Ir", "Ir", "Ir", "Ir", "Ir", "Ir", "Ir", "Ir", "Ir", "Ir", "Ir", "Ir", "Ir", "Ir", "Ir", "Ir", "Ir", "Ir", "Ir", "Ir", "Ir", "Ir", "Ir", "Ir", "Ir", "Ir", "Ir", "Ir", "Ir", "Ir", "Ir", "Ir", "Ir", "Ir", "Ir", "Ir", "Ir", "Ir", "Ir", "Ir", "Ir", "Ir", "Ir", "Ir", "Ir", "Ir", "Ir", "Ir", "Ir", "Ir", "Ir", "Ir", "Ir", "Ir", "Ir", "Ir", "Ir", "Ir", "Ir", "Mg", "Ir", "Ir", "Ir", "Ir", "Ir", "Ir", "Ir", "Ir", "Ir", "Ir", "Ir", "Ir", "Ir", "Ir"], "cell": [[8.154992, 0.0, 0.0], [0.0, 8.154992, 0.0], [0.0, 0.0, 21.099792]], "positions": [[0.664737, 7.583714, 16.373631], [2.038793, 1.588776, 17.02535], [0.674306, 3.957287, 17.521239], [2.038793, 6.165934, 18.236489], [0.683928, 0.262587, 18.918395], [2.038793, 2.553348, 19.513884], [0.675752, 4.803135, 20.136377], [2.038793, 7.037376, 20.803902], [0.682063, 1.189195, 0.337682], [2.038793, 3.440761, 0.97819], [0.679155, 5.684616, 1.617865], [2.038793, 7.955415, 2.226456], [0.681079, 2.070784, 2.89273], [2.038793, 4.289676, 3.567814], [0.679753, 6.62439, 4.136265], [2.038793, 0.651597, 4.741875], [2.038793, 3.430596, 15.275601], [0.695153, 5.61767, 14.682845], [2.038793, 7.949056, 14.112609], [0.683234, 2.034063, 13.422922], [2.038793, 4.279445, 12.773647], [0.669934, 6.566268, 12.182193], [2.038793, 0.659701, 11.527796], [0.678071, 2.918437, 10.872112], [2.038793, 5.221339, 10.25141], [0.678896, 7.468476, 9.59528], [2.038793, 1.576314, 8.980852], [0.678562, 3.846651, 8.354348], [2.038793, 6.11199, 7.691719], [0.682446, 0.174453, 7.0026], [2.038793, 2.522728, 6.464458], [0.681175, 4.702119, 5.833353], [3.41285, 7.583714, 16.373631], [4.739582, 1.621662, 17.074647], [3.403281, 3.957287, 17.521239], [4.7688, 6.167879, 18.212384], [3.393658, 0.262587, 18.918395], [4.752907, 2.554256, 19.537548], [3.401835, 4.803135, 20.136377], [4.758637, 7.040093, 20.800177], [3.395523, 1.189195, 0.337682], [4.755986, 3.439594, 0.988915], [3.398431, 5.684616, 1.617865], [4.756984, 7.955775, 2.225741], [3.396508, 2.070784, 2.89273], [4.756999, 4.288739, 3.573739], [3.397833, 6.62439, 4.136265], [4.757877, 0.650577, 4.742377], [4.758384, 3.397105, 15.274579], [3.382433, 5.61767, 14.682845], [4.751117, 7.959422, 14.111712], [3.394352, 2.034063, 13.422922], [4.766242, 4.31492, 12.7747], [3.407652, 6.566268, 12.182193], [4.759729, 0.664085, 11.533956], [3.399515, 2.918437, 10.872112], [4.760462, 5.227463, 10.251056], [3.39869, 7.468476, 9.59528], [4.75751, 1.568006, 8.960152], [3.399024, 3.846651, 8.354348], [4.755419, 6.10866, 7.689163], [3.39514, 0.174453, 7.0026], [4.757564, 2.527507, 6.45832], [3.396412, 4.702119, 5.833353], [6.116289, 7.703911, 16.37089], [7.492996, 1.621662, 17.074647], [6.116289, 3.936025, 17.544018], [7.463779, 6.167879, 18.212384], [6.116289, 0.27898, 18.928005], [7.479671, 2.554256, 19.537548], [6.116289, 4.801639, 20.141706], [7.473941, 7.040093, 20.800177], [6.116289, 1.192384, 0.34284], [7.476592, 3.439594, 0.988915], [6.116289, 5.684503, 1.618225], [7.475594, 7.955775, 2.225741], [6.116289, 2.069798, 2.895308], [7.47558, 4.288739, 3.573739], [6.116289, 6.623811, 4.135536], [7.474701, 0.650577, 4.742377], [7.474194, 3.397105, 15.274579], [6.116289, 5.606955, 14.933898], [7.481461, 7.959422, 14.111712], [6.116289, 2.046703, 13.434126], [7.466337, 4.31492, 12.7747], [6.116289, 6.563429, 12.181556], [7.47285, 0.664085, 11.533956], [6.116289, 2.920068, 10.891701], [7.472116, 5.227463, 10.251056], [6.116289, 7.477355, 9.58072], [7.475068, 1.568006, 8.960152], [6.116289, 3.84443, 8.361774], [7.477159, 6.10866, 7.689163], [6.116289, 0.175746, 7.012228], [7.475014, 2.527507, 6.45832], [6.116289, 4.703562, 5.835581]]}, "relaxed_by_dft_angstrom": {"symbols": ["Ir", "Ir", "Ir", "Ir", "Ir", "Ir", "Ir", "Ir", "Ir", "Ir", "Ir", "Ir", "Ir", "Ir", "Ir", "Ir", "Ir", "Ir", "Ir", "Ir", "Ir", "Ir", "Ir", "Ir", "Ir", "Ir", "Ir", "Ir", "Ir", "Ir", "Ir", "Ir", "Ir", "Ir", "Ir", "Ir", "Ir", "Ir", "Ir", "Ir", "Ir", "Ir", "Ir", "Ir", "Ir", "Ir", "Ir", "Ir", "Ir", "Ir", "Ir", "Ir", "Ir", "Ir", "Ir", "Ir", "Ir", "Ir", "Ir", "Ir", "Ir", "Ir", "Ir", "Ir", "Ir", "Ir", "Ir", "Ir", "Ir", "Ir", "Ir", "Ir", "Ir", "Ir", "Ir", "Ir", "Ir", "Ir", "Ir", "Ir", "Ir", "Mg", "Ir", "Ir", "Ir", "Ir", "Ir", "Ir", "Ir", "Ir", "Ir", "Ir", "Ir", "Ir", "Ir", "Ir"], "cell": [[8.154992, 0.0, 0.0], [0.0, 8.154992, 0.0], [0.0, 0.0, 21.099792]], "positions": [[0.670746, 7.583463, 16.378178], [2.038793, 1.588102, 17.018705], [0.676901, 3.95496, 17.529019], [2.038793, 6.163569, 18.236608], [0.685385, 0.266436, 18.92472], [2.038793, 2.556389, 19.511335], [0.676452, 4.804148, 20.141421], [2.038793, 7.037339, 20.801609], [0.682725, 1.191531, 0.33578], [2.038793, 3.44004, 0.980543], [0.679442, 5.68654, 1.618981], [2.038793, 7.96018, 2.22589], [0.680143, 2.074333, 2.895425], [2.038793, 4.295623, 3.566308], [0.679834, 6.626607, 4.135862], [2.038793, 0.653489, 4.740721], [2.038793, 3.434942, 15.279461], [0.701366, 5.622268, 14.676023], [2.038793, 7.946921, 14.118254], [0.680993, 2.032292, 13.424296], [2.038793, 4.270298, 12.774159], [0.669009, 6.56366, 12.178044], [2.038793, 0.655205, 11.534572], [0.681885, 2.915739, 10.871877], [2.038793, 5.220564, 10.249432], [0.677136, 7.467656, 9.597834], [2.038793, 1.571702, 8.97921], [0.679702, 3.846908, 8.355317], [2.038793, 6.112758, 7.691332], [0.684535, 0.172146, 6.997933], [2.038793, 2.523435, 6.462986], [0.680321, 4.702046, 5.832154], [3.406841, 7.583463, 16.378178], [4.738776, 1.617037, 17.058509], [3.400685, 3.95496, 17.529019], [4.76697, 6.167121, 18.21642], [3.392201, 0.266436, 18.92472], [4.753914, 2.556322, 19.535144], [3.401135, 4.804148, 20.141421], [4.761332, 7.043908, 20.799583], [3.394861, 1.191531, 0.33578], [4.756597, 3.440748, 0.988939], [3.398144, 5.68654, 1.618981], [4.756925, 7.961389, 2.227403], [3.397443, 2.074333, 2.895425], [4.758291, 4.29447, 3.569499], [3.397752, 6.626607, 4.135862], [4.75693, 0.652535, 4.744467], [4.758648, 3.400308, 15.278947], [3.37622, 5.622268, 14.676023], [4.753971, 7.954626, 14.120872], [3.396594, 2.032292, 13.424296], [4.765541, 4.306087, 12.770717], [3.408577, 6.56366, 12.178044], [4.758535, 0.666623, 11.534081], [3.395702, 2.915739, 10.871877], [4.764412, 5.226176, 10.251644], [3.40045, 7.467656, 9.597834], [4.757907, 1.566128, 8.959781], [3.397884, 3.846908, 8.355317], [4.753834, 6.11044, 7.683593], [3.393051, 0.172146, 6.997933], [4.758613, 2.528494, 6.462622], [3.397265, 4.702046, 5.832154], [6.116289, 7.679052, 16.378066], [7.493803, 1.617037, 17.058509], [6.116289, 3.937869, 17.544924], [7.465609, 6.167121, 18.21642], [6.116289, 0.284054, 18.919073], [7.478665, 2.556322, 19.535144], [6.116289, 4.800491, 20.141314], [7.471246, 7.043908, 20.799583], [6.116289, 1.193157, 0.340418], [7.475982, 3.440748, 0.988939], [6.116289, 5.68559, 1.617657], [7.475653, 7.961389, 2.227403], [6.116289, 2.071865, 2.899438], [7.474287, 4.29447, 3.569499], [6.116289, 6.624628, 4.133119], [7.475648, 0.652535, 4.744467], [7.473931, 3.400308, 15.278947], [6.116289, 5.592065, 14.909211], [7.478607, 7.954626, 14.120872], [6.116289, 2.040607, 13.44491], [7.467038, 4.306087, 12.770717], [6.116289, 6.571305, 12.182051], [7.474043, 0.666623, 11.534081], [6.116289, 2.91698, 10.890315], [7.468166, 5.226176, 10.251644], [6.116289, 7.48238, 9.579588], [7.474671, 1.566128, 8.959781], [6.116289, 3.847297, 8.36571], [7.478744, 6.11044, 7.683593], [6.116289, 0.175587, 7.014224], [7.473965, 2.528494, 6.462622], [6.116289, 4.702753, 5.836858]]}}, {"cell": "Σ9(221) tilt boundary with one Mg", "site": "in place of one Ir, 0.2 Å from site 4, with like sites only 2.72 Å apart, 11 neighbours at 2.67–2.88 Å and the next at 3.67", "energy_from_the_grain_eV": -0.026, "k_mesh": [4, 4, 2], "energy_eV": -1137044.5870184856, "stress_GPa": [[1.3055, -0.0, -0.0], [-0.0, -0.438, 0.0978], [-0.0, 0.0978, -0.5853]], "total_site_moment_bohr_magnetons": 0.0, "start_made_by": "relaxation in the learned potential PET-OMat", "start_angstrom": {"symbols": ["Ir", "Ir", "Ir", "Ir", "Ir", "Ir", "Ir", "Ir", "Ir", "Ir", "Ir", "Ir", "Ir", "Ir", "Ir", "Ir", "Ir", "Ir", "Ir", "Ir", "Ir", "Ir", "Ir", "Ir", "Ir", "Ir", "Ir", "Ir", "Mg", "Ir", "Ir", "Ir", "Ir", "Ir", "Ir", "Ir", "Ir", "Ir", "Ir", "Ir", "Ir", "Ir", "Ir", "Ir", "Ir", "Ir", "Ir", "Ir", "Ir", "Ir", "Ir", "Ir", "Ir", "Ir", "Ir", "Ir", "Ir", "Ir", "Ir", "Ir", "Ir", "Ir", "Ir", "Ir", "Ir", "Ir", "Ir", "Ir", "Ir", "Ir", "Ir", "Ir", "Ir", "Ir", "Ir", "Ir", "Ir", "Ir", "Ir", "Ir", "Ir", "Ir", "Ir", "Ir", "Ir", "Ir", "Ir", "Ir", "Ir", "Ir", "Ir", "Ir", "Ir", "Ir", "Ir", "Ir"], "cell": [[8.154992, 0.0, 0.0], [0.0, 8.154992, 0.0], [0.0, 0.0, 21.099792]], "positions": [[0.680629, 7.555537, 16.39158], [2.038793, 1.580655, 17.007689], [0.679815, 3.923317, 17.559699], [2.038793, 6.145844, 18.245657], [0.679863, 0.259143, 18.910479], [2.038793, 2.531772, 19.519158], [0.68001, 4.782451, 20.150335], [2.038793, 7.033866, 20.802205], [0.68042, 1.175156, 0.339347], [2.038793, 3.424702, 0.988481], [0.681793, 5.683334, 1.613921], [2.038793, 7.946462, 2.240076], [0.680495, 2.060488, 2.897175], [2.038793, 4.288071, 3.559046], [0.682622, 6.61834, 4.155382], [2.038793, 0.644653, 4.764541], [2.038793, 3.470494, 15.293382], [0.678412, 5.650693, 14.689249], [2.038793, 7.984987, 14.122933], [0.680451, 2.051029, 13.451545], [2.038793, 4.318282, 12.790405], [0.681885, 6.593771, 12.165998], [2.038793, 0.687698, 11.533205], [0.681598, 2.938766, 10.890251], [2.038793, 5.236886, 10.248915], [0.682087, 7.472691, 9.595584], [2.038793, 1.566572, 8.97352], [0.680833, 3.854343, 8.365112], [2.038793, 6.154299, 7.517473], [0.659219, 0.243947, 7.037338], [2.038793, 2.531419, 6.489012], [0.665361, 4.630647, 5.79813], [3.396957, 7.555537, 16.39158], [4.757575, 1.578681, 17.006502], [3.397771, 3.923317, 17.559699], [4.756908, 6.144992, 18.244821], [3.397724, 0.259143, 18.910479], [4.756858, 2.530939, 19.519406], [3.397577, 4.782451, 20.150335], [4.75756, 7.032346, 20.800761], [3.397167, 1.175156, 0.339347], [4.756606, 3.422732, 0.986519], [3.395793, 5.683334, 1.613921], [4.755425, 7.94555, 2.231947], [3.397092, 2.060488, 2.897175], [4.763895, 4.299217, 3.54214], [3.394964, 6.61834, 4.155382], [4.758039, 0.649167, 4.74642], [4.760555, 3.468622, 15.295174], [3.399174, 5.650693, 14.689249], [4.756264, 7.986969, 14.130617], [3.397135, 2.051029, 13.451545], [4.755555, 4.326359, 12.779592], [3.395701, 6.593771, 12.165998], [4.756984, 0.687902, 11.543861], [3.395988, 2.938766, 10.890251], [4.743512, 5.243358, 10.241866], [3.395499, 7.472691, 9.595584], [4.762307, 1.575005, 8.984963], [3.396753, 3.854343, 8.365112], [4.775583, 6.104066, 7.698247], [3.418367, 0.243947, 7.037338], [4.77638, 2.520981, 6.480281], [3.412225, 4.630647, 5.79813], [6.116289, 7.553705, 16.391138], [7.475004, 1.578681, 17.006502], [6.116289, 3.923406, 17.560054], [7.47567, 6.144992, 18.244821], [6.116289, 0.257816, 18.911015], [7.47572, 2.530939, 19.519406], [6.116289, 4.782154, 20.150184], [7.475019, 7.032346, 20.800761], [6.116289, 1.174559, 0.338274], [7.475972, 3.422732, 0.986519], [6.116289, 5.68083, 1.61724], [7.477154, 7.94555, 2.231947], [6.116289, 2.062107, 2.894226], [7.468683, 4.299217, 3.54214], [6.116289, 6.619192, 4.1476], [7.474539, 0.649167, 4.74642], [7.472023, 3.468622, 15.295174], [6.116289, 5.64972, 14.682184], [7.476315, 7.986969, 14.130617], [6.116289, 2.047225, 13.427821], [7.477023, 4.326359, 12.779592], [6.116289, 6.594591, 12.168546], [7.475594, 0.687902, 11.543861], [6.116289, 2.94396, 10.894449], [7.489067, 5.243358, 10.241866], [6.116289, 7.495559, 9.589025], [7.470272, 1.575005, 8.984963], [6.116289, 3.856722, 8.373408], [7.456996, 6.104066, 7.698247], [6.116289, 0.153705, 6.99428], [7.456198, 2.520981, 6.480281], [6.116289, 4.679557, 5.834541]]}, "relaxed_by_dft_angstrom": {"symbols": ["Ir", "Ir", "Ir", "Ir", "Ir", "Ir", "Ir", "Ir", "Ir", "Ir", "Ir", "Ir", "Ir", "Ir", "Ir", "Ir", "Ir", "Ir", "Ir", "Ir", "Ir", "Ir", "Ir", "Ir", "Ir", "Ir", "Ir", "Ir", "Mg", "Ir", "Ir", "Ir", "Ir", "Ir", "Ir", "Ir", "Ir", "Ir", "Ir", "Ir", "Ir", "Ir", "Ir", "Ir", "Ir", "Ir", "Ir", "Ir", "Ir", "Ir", "Ir", "Ir", "Ir", "Ir", "Ir", "Ir", "Ir", "Ir", "Ir", "Ir", "Ir", "Ir", "Ir", "Ir", "Ir", "Ir", "Ir", "Ir", "Ir", "Ir", "Ir", "Ir", "Ir", "Ir", "Ir", "Ir", "Ir", "Ir", "Ir", "Ir", "Ir", "Ir", "Ir", "Ir", "Ir", "Ir", "Ir", "Ir", "Ir", "Ir", "Ir", "Ir", "Ir", "Ir", "Ir", "Ir"], "cell": [[8.154992, 0.0, 0.0], [0.0, 8.154992, 0.0], [0.0, 0.0, 21.099792]], "positions": [[0.680931, 7.559204, 16.39124], [2.038793, 1.582882, 17.014257], [0.677816, 3.928171, 17.555204], [2.038793, 6.144321, 18.244111], [0.681223, 0.257457, 18.911823], [2.038793, 2.534571, 19.520895], [0.679594, 4.78206, 20.152077], [2.038793, 7.031954, 20.803608], [0.680859, 1.174817, 0.337465], [2.038793, 3.422661, 0.989654], [0.682788, 5.681165, 1.616799], [2.038793, 7.951034, 2.238532], [0.679436, 2.058268, 2.901433], [2.038793, 4.279691, 3.564876], [0.680609, 6.61801, 4.151478], [2.038793, 0.64183, 4.75933], [2.038793, 3.463552, 15.292876], [0.677651, 5.645825, 14.692691], [2.038793, 7.971942, 14.115613], [0.68037, 2.047657, 13.454655], [2.038793, 4.312276, 12.801568], [0.684578, 6.593263, 12.163457], [2.038793, 0.689669, 11.535612], [0.683108, 2.939009, 10.885602], [2.038793, 5.235268, 10.251742], [0.685011, 7.469707, 9.587707], [2.038793, 1.560742, 8.970109], [0.682084, 3.854118, 8.362058], [2.038793, 6.1575, 7.525003], [0.666995, 0.250736, 7.030219], [2.038793, 2.536714, 6.478593], [0.670638, 4.640804, 5.801734], [3.396655, 7.559204, 16.39124], [4.756807, 1.579225, 17.010669], [3.39977, 3.928171, 17.555204], [4.755274, 6.144009, 18.24385], [3.396363, 0.257457, 18.911823], [4.756824, 2.532464, 19.520257], [3.397992, 4.78206, 20.152077], [4.758187, 7.030165, 20.802594], [3.396728, 1.174817, 0.337465], [4.755775, 3.421092, 0.988973], [3.394798, 5.681165, 1.616799], [4.757767, 7.950004, 2.229689], [3.398151, 2.058268, 2.901433], [4.759883, 4.298317, 3.546778], [3.396977, 6.61801, 4.151478], [4.75812, 0.644208, 4.750537], [4.764139, 3.462843, 15.293437], [3.399935, 5.645825, 14.692691], [4.754629, 7.982729, 14.13057], [3.397216, 2.047657, 13.454655], [4.754193, 4.32514, 12.77788], [3.393009, 6.593263, 12.163457], [4.759146, 0.689143, 11.547957], [3.394478, 2.939009, 10.885602], [4.744348, 5.245374, 10.236388], [3.392576, 7.469707, 9.587707], [4.763409, 1.574862, 8.989511], [3.395502, 3.854118, 8.362058], [4.780629, 6.109227, 7.695826], [3.410591, 0.250736, 7.030219], [4.77694, 2.524423, 6.481866], [3.406949, 4.640804, 5.801734], [6.116289, 7.552972, 16.392901], [7.475771, 1.579225, 17.010669], [6.116289, 3.925348, 17.558671], [7.477304, 6.144009, 18.24385], [6.116289, 0.2554, 18.91343], [7.475754, 2.532464, 19.520257], [6.116289, 4.78331, 20.151339], [7.474391, 7.030165, 20.802594], [6.116289, 1.178574, 0.335404], [7.476803, 3.421092, 0.988973], [6.116289, 5.674608, 1.620768], [7.474811, 7.950004, 2.229689], [6.116289, 2.062757, 2.899984], [7.472696, 4.298317, 3.546778], [6.116289, 6.621404, 4.14313], [7.474458, 0.644208, 4.750537], [7.468439, 3.462843, 15.293437], [6.116289, 5.647876, 14.679518], [7.477949, 7.982729, 14.13057], [6.116289, 2.04362, 13.429708], [7.478385, 4.32514, 12.77788], [6.116289, 6.593214, 12.166813], [7.473432, 0.689143, 11.547957], [6.116289, 2.950638, 10.892443], [7.488231, 5.245374, 10.236388], [6.116289, 7.502424, 9.584727], [7.469169, 1.574862, 8.989511], [6.116289, 3.861144, 8.366403], [7.45195, 6.109227, 7.695826], [6.116289, 0.156832, 6.996475], [7.455638, 2.524423, 6.481866], [6.116289, 4.688821, 5.835227]]}}, {"cell": "clean Σ5(100) twist boundary", "k_mesh": [4, 4, 2], "energy_eV": -1194859.4701847893, "stress_GPa": [[1.1588, 0.0, -0.0], [0.0, 1.1588, -0.0], [-0.0, -0.0, -0.0754]], "total_site_moment_bohr_magnetons": 0.0, "start_made_by": "relaxation in the learned potential PET-OMat", "start_angstrom": {"symbols": ["Ir", "Ir", "Ir", "Ir", "Ir", "Ir", "Ir", "Ir", "Ir", "Ir", "Ir", "Ir", "Ir", "Ir", "Ir", "Ir", "Ir", "Ir", "Ir", "Ir", "Ir", "Ir", "Ir", "Ir", "Ir", "Ir", "Ir", "Ir", "Ir", "Ir", "Ir", "Ir", "Ir", "Ir", "Ir", "Ir", "Ir", "Ir", "Ir", "Ir", "Ir", "Ir", "Ir", "Ir", "Ir", "Ir", "Ir", "Ir", "Ir", "Ir", "Ir", "Ir", "Ir", "Ir", "Ir", "Ir", "Ir", "Ir", "Ir", "Ir", "Ir", "Ir", "Ir", "Ir", "Ir", "Ir", "Ir", "Ir", "Ir", "Ir", "Ir", "Ir", "Ir", "Ir", "Ir", "Ir", "Ir", "Ir", "Ir", "Ir", "Ir", "Ir", "Ir", "Ir", "Ir", "Ir", "Ir", "Ir", "Ir", "Ir", "Ir", "Ir", "Ir", "Ir", "Ir", "Ir", "Ir", "Ir", "Ir", "Ir"], "cell": [[8.154992, -2.718331, 0.0], [2.718331, 8.154992, 0.0], [0.0, 0.0, 19.742347]], "positions": [[7.869283, 2.595822, 15.988412], [2.447901, 2.577723, 15.988412], [2.449311, 5.312743, 15.67118], [10.605713, 5.329432, 15.988412], [7.902661, -0.125328, 15.988412], [9.24627, 3.935602, 17.812352], [3.807344, 3.971553, 17.812352], [6.508831, 1.234114, 17.812352], [1.090146, 1.235247, 17.849702], [9.263113, 1.236379, 17.812352], [10.581943, 5.308382, 0.010557], [7.881611, -0.101558, 0.010557], [7.890333, 2.572052, 0.010557], [2.471671, 2.598773, 0.010557], [2.449311, 5.312743, 0.010557], [1.090146, 1.235247, 1.913758], [9.263113, 1.236379, 1.951109], [9.24627, 3.935602, 1.951109], [3.807344, 3.971553, 1.951109], [6.508831, 1.234114, 1.951109], [2.447901, 2.577723, 3.775049], [2.449311, 5.312743, 4.09228], [5.169051, 2.611102, 3.775049], [7.902661, -0.125328, 3.775049], [7.869283, 2.595822, 3.775049], [8.715669, 2.313693, 13.646222], [2.73003, 3.424109, 13.646222], [10.323584, 4.483046, 13.646222], [7.056275, 0.1568, 13.646222], [1.090146, 1.235247, 13.963454], [2.449311, 5.312743, 11.784931], [4.635667, 3.695446, 11.822282], [6.784939, 2.062438, 11.822282], [8.987006, 0.408056, 11.822282], [8.417947, 4.211709, 11.822282], [7.087378, 0.163186, 9.88173], [1.090146, 1.235247, 9.88173], [8.684567, 2.307308, 9.88173], [2.736415, 3.393007, 9.88173], [10.317198, 4.514148, 9.88173], [8.987006, 0.408056, 7.941179], [2.981285, 1.493379, 7.941179], [2.449311, 5.312743, 7.978529], [4.635667, 3.695446, 7.941179], [6.784939, 2.062438, 7.941179], [2.73003, 3.424109, 6.117239], [10.323584, 4.483046, 6.117239], [7.056275, 0.1568, 6.117239], [1.090146, 1.235247, 5.800007], [8.715669, 2.313693, 6.117239], [2.432621, -0.122508, 15.988412], [7.884562, 5.296053, 15.988412], [5.167641, -0.123918, 15.67118], [5.169051, 2.611102, 15.988412], [5.184331, 5.311333, 15.988412], [3.809609, 1.217271, 17.812352], [6.525674, -1.465108, 17.812352], [3.7905, 6.670776, 17.812352], [6.526807, 3.953578, 17.849702], [6.544783, 6.673041, 17.812352], [5.145281, 2.590051, 0.010557], [5.163281, 5.335103, 0.010557], [2.453672, -0.146278, 0.010557], [7.908332, 5.317104, 0.010557], [5.167641, -0.123918, 0.010557], [6.526807, 3.953578, 1.913758], [6.544783, 6.673041, 1.951109], [3.809609, 1.217271, 1.951109], [6.525674, -1.465108, 1.951109], [3.7905, 6.670776, 1.951109], [7.884562, 5.296053, 3.775049], [5.167641, -0.123918, 4.09228], [10.605713, 5.329432, 3.775049], [5.184331, 5.311333, 3.775049], [2.432621, -0.122508, 3.775049], [3.279008, -0.404637, 13.646222], [8.166691, 6.14244, 13.646222], [4.886923, 1.764716, 13.646222], [4.337945, 5.593462, 13.646222], [6.526807, 3.953578, 13.963454], [5.167641, -0.123918, 11.784931], [7.353997, -1.741215, 11.822282], [4.066608, 7.499099, 11.822282], [6.268675, 5.844717, 11.822282], [2.981285, 1.493379, 11.822282], [4.369047, 5.599847, 9.88173], [6.526807, 3.953578, 9.88173], [3.247905, -0.411023, 9.88173], [8.173077, 6.111337, 9.88173], [4.880537, 1.795818, 9.88173], [6.268675, 5.844717, 7.941179], [8.417947, 4.211709, 7.941179], [5.167641, -0.123918, 7.978529], [7.353997, -1.741215, 7.941179], [4.066608, 7.499099, 7.941179], [8.166691, 6.14244, 6.117239], [4.886923, 1.764716, 6.117239], [4.337945, 5.593462, 6.117239], [6.526807, 3.953578, 5.800007], [3.279008, -0.404637, 6.117239]]}, "relaxed_by_dft_angstrom": {"symbols": ["Ir", "Ir", "Ir", "Ir", "Ir", "Ir", "Ir", "Ir", "Ir", "Ir", "Ir", "Ir", "Ir", "Ir", "Ir", "Ir", "Ir", "Ir", "Ir", "Ir", "Ir", "Ir", "Ir", "Ir", "Ir", "Ir", "Ir", "Ir", "Ir", "Ir", "Ir", "Ir", "Ir", "Ir", "Ir", "Ir", "Ir", "Ir", "Ir", "Ir", "Ir", "Ir", "Ir", "Ir", "Ir", "Ir", "Ir", "Ir", "Ir", "Ir", "Ir", "Ir", "Ir", "Ir", "Ir", "Ir", "Ir", "Ir", "Ir", "Ir", "Ir", "Ir", "Ir", "Ir", "Ir", "Ir", "Ir", "Ir", "Ir", "Ir", "Ir", "Ir", "Ir", "Ir", "Ir", "Ir", "Ir", "Ir", "Ir", "Ir", "Ir", "Ir", "Ir", "Ir", "Ir", "Ir", "Ir", "Ir", "Ir", "Ir", "Ir", "Ir", "Ir", "Ir", "Ir", "Ir", "Ir", "Ir", "Ir", "Ir"], "cell": [[8.154992, -2.718331, 0.0], [2.718331, 8.154992, 0.0], [0.0, 0.0, 19.742347]], "positions": [[7.865153, 2.603709, 15.983726], [2.440014, 2.573593, 15.983726], [2.449311, 5.312743, 15.682297], [10.6136, 5.333562, 15.983726], [7.906791, -0.133215, 15.983726], [9.245065, 3.939714, 17.816156], [3.808549, 3.967441, 17.816156], [6.512943, 1.235319, 17.816156], [1.090145, 1.235247, 17.852716], [9.259001, 1.235174, 17.816156], [10.582597, 5.306765, 0.010557], [7.879994, -0.102212, 0.010557], [7.89195, 2.572706, 0.010557], [2.471017, 2.60039, 0.010557], [2.449311, 5.312743, 0.010557], [1.090145, 1.235247, 1.910745], [9.259001, 1.235174, 1.947305], [9.245065, 3.939714, 1.947305], [3.808549, 3.967441, 1.947305], [6.512943, 1.235319, 1.947305], [2.440014, 2.573593, 3.779735], [2.449311, 5.312743, 4.081163], [5.176938, 2.615231, 3.779735], [7.906791, -0.133215, 3.779735], [7.865153, 2.603709, 3.779735], [8.723705, 2.317525, 13.650908], [2.726198, 3.432145, 13.650908], [10.327416, 4.47501, 13.650908], [7.04824, 0.152968, 13.650908], [1.090145, 1.235247, 13.952337], [2.449311, 5.312743, 11.781919], [4.632236, 3.692879, 11.818478], [6.787506, 2.059006, 11.818478], [8.984439, 0.411487, 11.818478], [8.421378, 4.214276, 11.818478], [7.088279, 0.161693, 9.88173], [1.090145, 1.235247, 9.88173], [8.683665, 2.308801, 9.88173], [2.734922, 3.392105, 9.88173], [10.318692, 4.51505, 9.88173], [8.984439, 0.411487, 7.944983], [2.984717, 1.495946, 7.944983], [2.449311, 5.312743, 7.981542], [4.632236, 3.692879, 7.944983], [6.787506, 2.059006, 7.944983], [2.726198, 3.432145, 6.112553], [10.327416, 4.47501, 6.112553], [7.04824, 0.152968, 6.112553], [1.090145, 1.235247, 5.811124], [8.723705, 2.317525, 6.112553], [2.428492, -0.114621, 15.983726], [7.876675, 5.291924, 15.983726], [5.167641, -0.123918, 15.682297], [5.176938, 2.615231, 15.983726], [5.188461, 5.303446, 15.983726], [3.808404, 1.221383, 17.816156], [6.526879, -1.46922, 17.816156], [3.794613, 6.671981, 17.816156], [6.526807, 3.953578, 17.852716], [6.540671, 6.671836, 17.816156], [5.145935, 2.588434, 0.010557], [5.161664, 5.334449, 0.010557], [2.455289, -0.145625, 0.010557], [7.907679, 5.318721, 0.010557], [5.167641, -0.123918, 0.010557], [6.526807, 3.953578, 1.910745], [6.540671, 6.671836, 1.947305], [3.808404, 1.221383, 1.947305], [6.526879, -1.46922, 1.947305], [3.794613, 6.671981, 1.947305], [7.876675, 5.291924, 3.779735], [5.167641, -0.123918, 4.081163], [10.6136, 5.333562, 3.779735], [5.188461, 5.303446, 3.779735], [2.428492, -0.114621, 3.779735], [3.287043, -0.400805, 13.650908], [8.162859, 6.150475, 13.650908], [4.890755, 1.75668, 13.650908], [4.329909, 5.58963, 13.650908], [6.526807, 3.953578, 13.952337], [5.167641, -0.123918, 11.781919], [7.350566, -1.743783, 11.818478], [4.069175, 7.495668, 11.818478], [6.266108, 5.848149, 11.818478], [2.984717, 1.495946, 11.818478], [4.369949, 5.598354, 9.88173], [6.526807, 3.953578, 9.88173], [3.247004, -0.40953, 9.88173], [8.171584, 6.110436, 9.88173], [4.88203, 1.796719, 9.88173], [6.266108, 5.848149, 7.944983], [8.421378, 4.214276, 7.944983], [5.167641, -0.123918, 7.981542], [7.350566, -1.743783, 7.944983], [4.069175, 7.495668, 7.944983], [8.162859, 6.150475, 6.112553], [4.890755, 1.75668, 6.112553], [4.329909, 5.58963, 6.112553], [6.526807, 3.953578, 5.811124], [3.287043, -0.400805, 6.112553]]}}, {"cell": "Σ5(100) twist boundary with one Mg", "site": "in place of one Ir, 0.0 Å from site 2, 12 neighbours at 2.78–2.85 Å and the next at 3.82", "energy_from_the_grain_eV": -0.512, "k_mesh": [4, 4, 2], "energy_eV": -1184838.5144157708, "stress_GPa": [[0.6758, 0.0, -0.0], [0.0, 0.6758, -0.0], [-0.0, -0.0, -0.3791]], "total_site_moment_bohr_magnetons": 0.0, "start_made_by": "relaxation in the learned potential PET-OMat", "start_angstrom": {"symbols": ["Ir", "Ir", "Ir", "Ir", "Ir", "Ir", "Ir", "Ir", "Ir", "Ir", "Ir", "Ir", "Ir", "Ir", "Ir", "Ir", "Ir", "Ir", "Ir", "Ir", "Ir", "Ir", "Ir", "Ir", "Ir", "Ir", "Ir", "Ir", "Ir", "Ir", "Ir", "Ir", "Ir", "Ir", "Ir", "Ir", "Ir", "Ir", "Ir", "Ir", "Ir", "Ir", "Ir", "Ir", "Ir", "Ir", "Ir", "Ir", "Mg", "Ir", "Ir", "Ir", "Ir", "Ir", "Ir", "Ir", "Ir", "Ir", "Ir", "Ir", "Ir", "Ir", "Ir", "Ir", "Ir", "Ir", "Ir", "Ir", "Ir", "Ir", "Ir", "Ir", "Ir", "Ir", "Ir", "Ir", "Ir", "Ir", "Ir", "Ir", "Ir", "Ir", "Ir", "Ir", "Ir", "Ir", "Ir", "Ir", "Ir", "Ir", "Ir", "Ir", "Ir", "Ir", "Ir", "Ir", "Ir", "Ir", "Ir", "Ir"], "cell": [[8.154992, -2.718331, 0.0], [2.718331, 8.154992, 0.0], [0.0, 0.0, 19.742347]], "positions": [[7.866967, 2.608109, 15.98879], [2.441082, 2.576052, 15.987718], [2.450028, 5.316212, 15.686642], [10.613966, 5.33804, 15.987718], [7.908518, -0.129396, 15.987718], [9.245876, 3.945094, 17.820219], [3.809173, 3.968999, 17.820219], [6.515571, 1.238694, 17.820219], [1.090862, 1.238716, 17.856255], [9.259867, 1.238327, 17.820275], [10.583055, 5.312512, 0.015818], [7.88299, -0.098483, 0.015818], [7.898191, 2.581153, 0.013836], [2.471994, 2.60158, 0.015818], [2.450028, 5.316212, 0.009193], [1.090862, 1.238716, 1.933549], [9.260621, 1.240402, 1.955552], [9.234756, 3.936702, 1.937577], [3.820293, 3.97739, 1.937577], [6.50718, 1.249814, 1.937577], [2.441338, 2.592252, 3.766667], [2.450028, 5.316212, 4.08821], [5.178115, 2.617827, 3.784608], [7.892318, -0.12914, 3.766667], [7.866742, 2.607637, 3.784608], [8.723091, 2.318285, 13.657125], [2.726368, 3.437141, 13.656785], [10.32868, 4.476952, 13.656785], [7.047431, 0.15589, 13.656785], [1.090862, 1.238716, 13.955583], [2.450028, 5.316212, 11.788808], [4.630651, 3.700749, 11.825639], [6.783822, 2.060172, 11.825639], [8.984833, 0.41491, 11.824085], [8.424397, 4.213343, 11.825639], [7.09423, 0.164424, 9.887039], [1.090862, 1.238716, 9.877658], [8.68401, 2.323071, 9.898043], [2.734902, 3.390339, 9.887039], [10.320147, 4.523753, 9.887039], [8.986727, 0.415809, 7.951334], [2.986287, 1.497844, 7.951334], [2.450028, 5.316212, 7.991382], [4.631624, 3.699526, 7.957971], [6.785045, 2.061145, 7.957971], [2.75455, 3.45283, 6.109538], [10.300498, 4.461262, 6.109538], [7.031741, 0.184071, 6.109538], [1.090862, 1.238716, 5.821702], [8.717997, 2.299729, 6.121489], [2.4282, -0.111503, 15.987718], [7.87646, 5.296489, 15.98879], [5.168358, -0.12045, 15.686642], [5.178587, 2.617603, 15.98879], [5.188081, 5.305983, 15.98879], [3.808805, 1.224703, 17.820275], [6.527912, -1.465603, 17.820275], [3.795181, 6.675765, 17.820275], [6.527524, 3.957046, 17.853086], [6.539477, 6.675398, 17.820219], [5.151631, 2.58638, 0.013836], [5.156858, 5.332939, 0.013836], [2.453727, -0.142416, 0.015818], [7.903417, 5.327713, 0.013836], [5.168358, -0.12045, 0.009193], [6.527524, 3.957046, 1.914108], [6.547868, 6.664278, 1.937577], [3.81088, 1.223949, 1.955552], [6.525837, -1.464849, 1.955552], [3.794427, 6.673691, 1.955552], [7.876932, 5.296265, 3.784608], [5.168358, -0.12045, 4.08821], [10.61371, 5.32184, 3.766667], [5.188306, 5.306456, 3.784608], [2.4444, -0.111758, 3.766667], [3.289287, -0.396789, 13.656785], [8.166284, 6.152613, 13.657125], [4.888764, 1.761479, 13.657125], [4.331957, 5.595807, 13.657125], [6.527524, 3.957046, 13.959747], [5.168358, -0.12045, 11.788808], [7.351329, -1.740638, 11.824085], [4.070216, 7.499182, 11.824085], [6.271226, 5.85392, 11.825639], [2.985389, 1.499738, 11.824085], [4.371038, 5.591021, 9.898043], [6.527524, 3.957046, 9.899244], [3.242487, -0.405324, 9.887039], [8.1615, 6.113534, 9.898043], [4.893548, 1.800559, 9.898043], [6.270003, 5.852947, 7.957971], [8.423424, 4.214566, 7.957971], [5.168358, -0.12045, 7.991382], [7.350431, -1.738743, 7.951334], [4.068322, 7.498284, 7.951334], [8.18484, 6.147519, 6.121489], [4.870208, 1.766573, 6.121489], [4.337051, 5.614363, 6.121489], [6.527524, 3.957046, 5.815693], [3.304977, -0.424971, 6.109538]]}, "relaxed_by_dft_angstrom": {"symbols": ["Ir", "Ir", "Ir", "Ir", "Ir", "Ir", "Ir", "Ir", "Ir", "Ir", "Ir", "Ir", "Ir", "Ir", "Ir", "Ir", "Ir", "Ir", "Ir", "Ir", "Ir", "Ir", "Ir", "Ir", "Ir", "Ir", "Ir", "Ir", "Ir", "Ir", "Ir", "Ir", "Ir", "Ir", "Ir", "Ir", "Ir", "Ir", "Ir", "Ir", "Ir", "Ir", "Ir", "Ir", "Ir", "Ir", "Ir", "Ir", "Mg", "Ir", "Ir", "Ir", "Ir", "Ir", "Ir", "Ir", "Ir", "Ir", "Ir", "Ir", "Ir", "Ir", "Ir", "Ir", "Ir", "Ir", "Ir", "Ir", "Ir", "Ir", "Ir", "Ir", "Ir", "Ir", "Ir", "Ir", "Ir", "Ir", "Ir", "Ir", "Ir", "Ir", "Ir", "Ir", "Ir", "Ir", "Ir", "Ir", "Ir", "Ir", "Ir", "Ir", "Ir", "Ir", "Ir", "Ir", "Ir", "Ir", "Ir", "Ir"], "cell": [[8.154992, -2.718331, 0.0], [2.718331, 8.154992, 0.0], [0.0, 0.0, 19.742347]], "positions": [[7.868548, 2.607881, 15.990651], [2.442177, 2.576002, 15.987004], [2.450028, 5.316212, 15.686232], [10.612871, 5.33809, 15.987004], [7.908568, -0.1283, 15.987004], [9.246786, 3.946427, 17.820449], [3.808262, 3.967666, 17.820449], [6.516905, 1.237784, 17.820449], [1.090863, 1.238716, 17.855969], [9.260015, 1.238794, 17.820368], [10.58249, 5.312665, 0.014933], [7.883143, -0.09792, 0.014933], [7.895782, 2.580366, 0.01536], [2.472558, 2.601427, 0.014933], [2.450028, 5.316212, 0.011389], [1.090863, 1.238716, 1.930878], [9.262816, 1.241149, 1.955529], [9.236895, 3.939228, 1.941223], [3.818153, 3.974864, 1.941223], [6.509706, 1.247675, 1.941223], [2.443278, 2.588642, 3.771251], [2.450028, 5.316212, 4.083324], [5.178697, 2.615593, 3.786535], [7.895928, -0.1272, 3.771251], [7.868977, 2.608219, 3.786535], [8.722113, 2.320691, 13.656555], [2.726535, 3.437633, 13.655114], [10.328513, 4.476459, 13.655114], [7.046937, 0.156057, 13.655114], [1.090863, 1.238716, 13.954673], [2.450028, 5.316212, 11.787144], [4.632272, 3.69879, 11.824436], [6.78578, 2.061794, 11.824436], [8.983843, 0.416138, 11.822432], [8.422777, 4.215302, 11.824436], [7.094094, 0.165796, 9.886388], [1.090863, 1.238716, 9.884353], [8.685067, 2.32627, 9.895269], [2.736274, 3.390476, 9.886388], [10.318774, 4.523616, 9.886388], [8.992167, 0.412857, 7.95233], [2.983334, 1.492404, 7.95233], [2.450028, 5.316212, 7.983487], [4.625847, 3.704138, 7.954019], [6.780433, 2.055369, 7.954019], [2.756365, 3.454735, 6.103801], [10.298683, 4.459357, 6.103801], [7.029835, 0.185887, 6.103801], [1.090863, 1.238716, 5.838848], [8.711934, 2.291866, 6.123352], [2.428149, -0.112599, 15.987004], [7.876689, 5.29807, 15.990651], [5.168359, -0.12045, 15.686232], [5.178359, 2.616022, 15.990651], [5.1865, 5.306211, 15.990651], [3.809271, 1.224556, 17.820368], [6.527446, -1.465455, 17.820368], [3.795033, 6.675299, 17.820368], [6.527524, 3.957046, 17.853312], [6.538144, 6.676308, 17.820449], [5.150844, 2.588788, 0.01536], [5.159266, 5.333726, 0.01536], [2.453574, -0.14298, 0.014933], [7.904204, 5.325304, 0.01536], [5.168359, -0.12045, 0.011389], [6.527524, 3.957046, 1.916632], [6.545342, 6.666417, 1.941223], [3.811627, 1.221754, 1.955529], [6.52509, -1.462654, 1.955529], [3.792232, 6.672943, 1.955529], [7.876351, 5.298499, 3.786535], [5.168359, -0.12045, 4.083324], [10.611771, 5.32545, 3.771251], [5.186071, 5.305874, 3.786535], [2.440789, -0.113699, 3.771251], [3.28978, -0.396956, 13.655114], [8.163879, 6.151635, 13.656555], [4.891169, 1.762458, 13.656555], [4.332936, 5.593401, 13.656555], [6.527524, 3.957046, 13.965181], [5.168359, -0.12045, 11.787144], [7.350101, -1.741627, 11.822432], [4.071205, 7.497954, 11.822432], [6.269268, 5.852299, 11.824436], [2.986616, 1.500727, 11.822432], [4.369981, 5.587823, 9.895269], [6.527524, 3.957046, 9.89922], [3.242623, -0.406696, 9.886388], [8.158301, 6.114589, 9.895269], [4.896747, 1.799503, 9.895269], [6.274615, 5.858723, 7.954019], [8.429201, 4.209955, 7.954019], [5.168359, -0.12045, 7.983487], [7.353383, -1.733303, 7.95233], [4.062881, 7.501236, 7.95233], [8.192704, 6.141456, 6.123352], [4.862344, 1.772636, 6.123352], [4.343114, 5.622226, 6.123352], [6.527524, 3.957046, 5.82532], [3.306882, -0.426787, 6.103801]]}}, {"cell": "Σ5(100) twist boundary with one Mg", "site": "in place of one Ir, 0.0 Å from site 3, with like sites only 2.70 Å apart, 12 neighbours at 2.67–2.85 Å and the next at 3.75", "energy_from_the_grain_eV": -0.105, "k_mesh": [4, 4, 2], "energy_eV": -1184838.1080025763, "stress_GPa": [[0.8605, -0.0282, -0.0298], [-0.0282, 1.0384, -0.2409], [-0.0298, -0.2409, -0.1744]], "total_site_moment_bohr_magnetons": 0.0, "start_made_by": "relaxation in the learned potential PET-OMat", "start_angstrom": {"symbols": ["Ir", "Ir", "Ir", "Ir", "Ir", "Ir", "Ir", "Ir", "Ir", "Ir", "Ir", "Ir", "Ir", "Ir", "Ir", "Ir", "Ir", "Ir", "Ir", "Ir", "Ir", "Ir", "Ir", "Ir", "Ir", "Ir", "Ir", "Ir", "Ir", "Ir", "Ir", "Ir", "Mg", "Ir", "Ir", "Ir", "Ir", "Ir", "Ir", "Ir", "Ir", "Ir", "Ir", "Ir", "Ir", "Ir", "Ir", "Ir", "Ir", "Ir", "Ir", "Ir", "Ir", "Ir", "Ir", "Ir", "Ir", "Ir", "Ir", "Ir", "Ir", "Ir", "Ir", "Ir", "Ir", "Ir", "Ir", "Ir", "Ir", "Ir", "Ir", "Ir", "Ir", "Ir", "Ir", "Ir", "Ir", "Ir", "Ir", "Ir", "Ir", "Ir", "Ir", "Ir", "Ir", "Ir", "Ir", "Ir", "Ir", "Ir", "Ir", "Ir", "Ir", "Ir", "Ir", "Ir", "Ir", "Ir", "Ir", "Ir"], "cell": [[8.154992, -2.718331, 0.0], [2.718331, 8.154992, 0.0], [0.0, 0.0, 19.742347]], "positions": [[7.859351, 2.615772, 15.987027], [2.442493, 2.581741, 15.990545], [2.453092, 5.323764, 15.698673], [10.613929, 5.348206, 15.986968], [7.909763, -0.115834, 15.994296], [9.245868, 3.948753, 17.820467], [3.810426, 3.974916, 17.821342], [6.512698, 1.245771, 17.821926], [1.092539, 1.243935, 17.857972], [9.260039, 1.243664, 17.82056], [10.585324, 5.314178, 0.016753], [7.880999, -0.094099, 0.016606], [7.89363, 2.581189, 0.015013], [2.473112, 2.608187, 0.015812], [2.451181, 5.320835, 0.015478], [1.090817, 1.241985, 1.916095], [9.260541, 1.242152, 1.951673], [9.246517, 3.945671, 1.951588], [3.810458, 3.974004, 1.951662], [6.515097, 1.242483, 1.95344], [2.442253, 2.580389, 3.78134], [2.450013, 5.319796, 4.083932], [5.17849, 2.62191, 3.785917], [7.911362, -0.12689, 3.785343], [7.867684, 2.610346, 3.784541], [8.734783, 2.319199, 13.671687], [2.722813, 3.433168, 13.654162], [10.332976, 4.487432, 13.654891], [7.050558, 0.138848, 13.659598], [1.103791, 1.242335, 13.958378], [2.413668, 5.318205, 11.789315], [4.612994, 3.697597, 11.82709], [6.776761, 2.088454, 11.830121], [8.976623, 0.403176, 11.831109], [8.444872, 4.213091, 11.823002], [7.092367, 0.149946, 9.871039], [1.092069, 1.236077, 9.884256], [8.696199, 2.304803, 9.86266], [2.737689, 3.389283, 9.888251], [10.316622, 4.514902, 9.882438], [8.983903, 0.407672, 7.945246], [2.97377, 1.494212, 7.939872], [2.458364, 5.309885, 7.979879], [4.636583, 3.688487, 7.947276], [6.78963, 2.054136, 7.963922], [2.728472, 3.432513, 6.113152], [10.329407, 4.482285, 6.118653], [7.048331, 0.151181, 6.116268], [1.101273, 1.237405, 5.818414], [8.724523, 2.319113, 6.115506], [2.433048, -0.105692, 15.988534], [7.880664, 5.307935, 15.996265], [5.173105, -0.116282, 15.686688], [5.182896, 2.624631, 15.985087], [5.188069, 5.317739, 15.994416], [3.810056, 1.230576, 17.82214], [6.530637, -1.458972, 17.824601], [3.793808, 6.680362, 17.818231], [6.527061, 3.968197, 17.86046], [6.542303, 6.683357, 17.824532], [5.148252, 2.597177, 0.01585], [5.162235, 5.343686, 0.01723], [2.455146, -0.137685, 0.016082], [7.910105, 5.32738, 0.017037], [5.169267, -0.114933, 0.017717], [6.528595, 3.959915, 1.915095], [6.542084, 6.679192, 1.951969], [3.809901, 1.228714, 1.952049], [6.528446, -1.462099, 1.953691], [3.796135, 6.678602, 1.952674], [7.878058, 5.297506, 3.782262], [5.169727, -0.117476, 4.084416], [10.615601, 5.339487, 3.785355], [5.18983, 5.30943, 3.783581], [2.431194, -0.108593, 3.782548], [3.285781, -0.416479, 13.651611], [8.155758, 6.140731, 13.650328], [4.86983, 1.741587, 13.668107], [4.318328, 5.585062, 13.656458], [6.514712, 3.974095, 13.971423], [5.156703, -0.136096, 11.78321], [7.356048, -1.71253, 11.829141], [4.070881, 7.49633, 11.819627], [6.262419, 5.804037, 11.828951], [3.019999, 1.489538, 11.82625], [4.368841, 5.592687, 9.888226], [6.522431, 3.962464, 9.869409], [3.248192, -0.416327, 9.884791], [8.17217, 6.106359, 9.889147], [4.870351, 1.784183, 9.869866], [6.267589, 5.854236, 7.948054], [8.417719, 4.210903, 7.946858], [5.169134, -0.124753, 7.985828], [7.352722, -1.755521, 7.942164], [4.072392, 7.492149, 7.947789], [8.16364, 6.150235, 6.114146], [4.892211, 1.754654, 6.117512], [4.326983, 5.589497, 6.11795], [6.523605, 3.955158, 5.814641], [3.291102, -0.409182, 6.114361]]}, "relaxed_by_dft_angstrom": {"symbols": ["Ir", "Ir", "Ir", "Ir", "Ir", "Ir", "Ir", "Ir", "Ir", "Ir", "Ir", "Ir", "Ir", "Ir", "Ir", "Ir", "Ir", "Ir", "Ir", "Ir", "Ir", "Ir", "Ir", "Ir", "Ir", "Ir", "Ir", "Ir", "Ir", "Ir", "Ir", "Ir", "Mg", "Ir", "Ir", "Ir", "Ir", "Ir", "Ir", "Ir", "Ir", "Ir", "Ir", "Ir", "Ir", "Ir", "Ir", "Ir", "Ir", "Ir", "Ir", "Ir", "Ir", "Ir", "Ir", "Ir", "Ir", "Ir", "Ir", "Ir", "Ir", "Ir", "Ir", "Ir", "Ir", "Ir", "Ir", "Ir", "Ir", "Ir", "Ir", "Ir", "Ir", "Ir", "Ir", "Ir", "Ir", "Ir", "Ir", "Ir", "Ir", "Ir", "Ir", "Ir", "Ir", "Ir", "Ir", "Ir", "Ir", "Ir", "Ir", "Ir", "Ir", "Ir", "Ir", "Ir", "Ir", "Ir", "Ir", "Ir"], "cell": [[8.154992, -2.718331, 0.0], [2.718331, 8.154992, 0.0], [0.0, 0.0, 19.742347]], "positions": [[7.862925, 2.619713, 15.987324], [2.444934, 2.582157, 15.988848], [2.458576, 5.329571, 15.702254], [10.611282, 5.349683, 15.98576], [7.909991, -0.10816, 15.994013], [9.245165, 3.950881, 17.819184], [3.808599, 3.977895, 17.8199], [6.510332, 1.247056, 17.820476], [1.092468, 1.244547, 17.855342], [9.259232, 1.243521, 17.817435], [10.585047, 5.314398, 0.015859], [7.881921, -0.092149, 0.015121], [7.892003, 2.582305, 0.013811], [2.471904, 2.609319, 0.014533], [2.44842, 5.321346, 0.014984], [1.089538, 1.242668, 1.915434], [9.259978, 1.243158, 1.953405], [9.246218, 3.946918, 1.951624], [3.80891, 3.974135, 1.951943], [6.514389, 1.243932, 1.952686], [2.442152, 2.582053, 3.779633], [2.450905, 5.321599, 4.080077], [5.176883, 2.621242, 3.786029], [7.907947, -0.124434, 3.785044], [7.866334, 2.612059, 3.785067], [8.743009, 2.321796, 13.677129], [2.722015, 3.427953, 13.651424], [10.329242, 4.484167, 13.65262], [7.050537, 0.127763, 13.662488], [1.094217, 1.238369, 13.955121], [2.414664, 5.319125, 11.787875], [4.622058, 3.69293, 11.83161], [6.778514, 2.087746, 11.852997], [8.979148, 0.405359, 11.835452], [8.443457, 4.206953, 11.819628], [7.08974, 0.157055, 9.873499], [1.094056, 1.236978, 9.882348], [8.690921, 2.301874, 9.863335], [2.741829, 3.388186, 9.887233], [10.313225, 4.517201, 9.881653], [8.983733, 0.407136, 7.947053], [2.973064, 1.497682, 7.939922], [2.464856, 5.306336, 7.977906], [4.63724, 3.687767, 7.946517], [6.792305, 2.053462, 7.963173], [2.72879, 3.429355, 6.112039], [10.33002, 4.48424, 6.11997], [7.051606, 0.148715, 6.117507], [1.103181, 1.232801, 5.81719], [8.727072, 2.318737, 6.116431], [2.430474, -0.105542, 15.983916], [7.88094, 5.310987, 15.996793], [5.171505, -0.113242, 15.696753], [5.181559, 2.631715, 15.984797], [5.191214, 5.321754, 15.993849], [3.810292, 1.229409, 17.818441], [6.531721, -1.456718, 17.823758], [3.791845, 6.681828, 17.81658], [6.528827, 3.968986, 17.860472], [6.543492, 6.68519, 17.823093], [5.14542, 2.597897, 0.012852], [5.160542, 5.344958, 0.015119], [2.454954, -0.136616, 0.014485], [7.909643, 5.328987, 0.01665], [5.16886, -0.113514, 0.01685], [6.527175, 3.962037, 1.914676], [6.54148, 6.680359, 1.95045], [3.810064, 1.229772, 1.951994], [6.528102, -1.460842, 1.952901], [3.794305, 6.679294, 1.950926], [7.876061, 5.298833, 3.78088], [5.168592, -0.118886, 4.08582], [10.614903, 5.339397, 3.785465], [5.186694, 5.311435, 3.781563], [2.430503, -0.108932, 3.781763], [3.283001, -0.419921, 13.649884], [8.159682, 6.135476, 13.651594], [4.862882, 1.733569, 13.674269], [4.31601, 5.582926, 13.655823], [6.506995, 3.979635, 13.972297], [5.161297, -0.13615, 11.788323], [7.35947, -1.710592, 11.82443], [4.069278, 7.493388, 11.819223], [6.263988, 5.797267, 11.828357], [3.020106, 1.483627, 11.82164], [4.368142, 5.591412, 9.889989], [6.52556, 3.951659, 9.870782], [3.250964, -0.42145, 9.884265], [8.17271, 6.103746, 9.886198], [4.879146, 1.780122, 9.875466], [6.269382, 5.857536, 7.944973], [8.417191, 4.210675, 7.943673], [5.16763, -0.122216, 7.984292], [7.350647, -1.76004, 7.943403], [4.073145, 7.492643, 7.950398], [8.16754, 6.150352, 6.112484], [4.891016, 1.754256, 6.117185], [4.329232, 5.592281, 6.118301], [6.524693, 3.956392, 5.823503], [3.28905, -0.408836, 6.116009]]}}, {"cell": "Σ5(100) twist boundary with one Mg", "site": "in place of one Ir, 0.1 Å from site 1, with like sites only 2.50 Å apart, 10 neighbours at 2.51–2.81 Å and the next at 3.32", "energy_from_the_grain_eV": -0.091, "k_mesh": [4, 4, 2], "energy_eV": -1184838.0942736666, "stress_GPa": [[0.7271, -0.0416, 0.0308], [-0.0416, 0.9396, -0.4176], [0.0308, -0.4176, -0.1007]], "total_site_moment_bohr_magnetons": 0.0, "start_made_by": "relaxation in the learned potential PET-OMat", "start_angstrom": {"symbols": ["Ir", "Ir", "Ir", "Ir", "Ir", "Ir", "Ir", "Ir", "Ir", "Ir", "Ir", "Ir", "Ir", "Ir", "Ir", "Ir", "Ir", "Ir", "Ir", "Ir", "Ir", "Ir", "Ir", "Ir", "Ir", "Ir", "Ir", "Ir", "Ir", "Ir", "Ir", "Ir", "Ir", "Ir", "Ir", "Ir", "Ir", "Ir", "Ir", "Ir", "Ir", "Ir", "Ir", "Ir", "Ir", "Ir", "Ir", "Mg", "Ir", "Ir", "Ir", "Ir", "Ir", "Ir", "Ir", "Ir", "Ir", "Ir", "Ir", "Ir", "Ir", "Ir", "Ir", "Ir", "Ir", "Ir", "Ir", "Ir", "Ir", "Ir", "Ir", "Ir", "Ir", "Ir", "Ir", "Ir", "Ir", "Ir", "Ir", "Ir", "Ir", "Ir", "Ir", "Ir", "Ir", "Ir", "Ir", "Ir", "Ir", "Ir", "Ir", "Ir", "Ir", "Ir", "Ir", "Ir", "Ir", "Ir", "Ir", "Ir"], "cell": [[8.154992, -2.718331, 0.0], [2.718331, 8.154992, 0.0], [0.0, 0.0, 19.742347]], "positions": [[7.868736, 2.59064, 15.989072], [2.442937, 2.564457, 15.984556], [2.453405, 5.310002, 15.684862], [10.618684, 5.32374, 15.993398], [7.910655, -0.145563, 15.989448], [9.250884, 3.926328, 17.819803], [3.812761, 3.956613, 17.820129], [6.516263, 1.222163, 17.821927], [1.094808, 1.221856, 17.858357], [9.261984, 1.221973, 17.821297], [10.585073, 5.287745, 0.013171], [7.884741, -0.117031, 0.015645], [7.898012, 2.558445, 0.018242], [2.477117, 2.588751, 0.011129], [2.453966, 5.29516, 0.016439], [1.112947, 1.20146, 1.891804], [9.273529, 1.22631, 1.951084], [9.249279, 3.922875, 1.961624], [3.816844, 3.947571, 1.958486], [6.512832, 1.213087, 1.958354], [2.435411, 2.547686, 3.802143], [2.461734, 5.310265, 4.070543], [5.188361, 2.585501, 3.78566], [7.933593, -0.172879, 3.722403], [7.869581, 2.557677, 3.806187], [8.721789, 2.335405, 13.652963], [2.718783, 3.449128, 13.655509], [10.324919, 4.493899, 13.654436], [7.045979, 0.172643, 13.661647], [1.090388, 1.244761, 13.957042], [2.440473, 5.343155, 11.782835], [4.614532, 3.707304, 11.818329], [6.783575, 2.079254, 11.825295], [8.979322, 0.431934, 11.822279], [8.416229, 4.234519, 11.82899], [7.083064, 0.182359, 9.865119], [1.079096, 1.262746, 9.885086], [8.673587, 2.324876, 9.886387], [2.736977, 3.415095, 9.890765], [10.319112, 4.53012, 9.902758], [8.978378, 0.446296, 7.960616], [2.970489, 1.514279, 7.945456], [2.453348, 5.352542, 8.003159], [4.621436, 3.710332, 7.951541], [6.780144, 2.097147, 7.955495], [2.69037, 3.472501, 6.122811], [10.332115, 4.526732, 6.131684], [7.034804, 0.229437, 6.031232], [1.101895, 1.228845, 5.849247], [8.763045, 2.384442, 6.126905], [2.432781, -0.126181, 15.989417], [7.883175, 5.280986, 15.984316], [5.171656, -0.127289, 15.688341], [5.18045, 2.605608, 15.99157], [5.194503, 5.291753, 15.984986], [3.812992, 1.209825, 17.81967], [6.52973, -1.482441, 17.822898], [3.800923, 6.656531, 17.819113], [6.531124, 3.939524, 17.856515], [6.543198, 6.657184, 17.81955], [5.152089, 2.5752, 0.016148], [5.168183, 5.317449, 0.018497], [2.458401, -0.160483, 0.014717], [7.909784, 5.29918, 0.01254], [5.169655, -0.141377, 0.012647], [6.537716, 3.928646, 1.926751], [6.536452, 6.645765, 1.944289], [3.81144, 1.210717, 1.951633], [6.520933, -1.490918, 1.94826], [3.793979, 6.651453, 1.956471], [7.87849, 5.282044, 3.791046], [5.182447, -0.150139, 4.056613], [10.617723, 5.338036, 3.787484], [5.194096, 5.283441, 3.788583], [2.432534, -0.13597, 3.777347], [3.288199, -0.382395, 13.654322], [8.159701, 6.169473, 13.658952], [4.8855, 1.776102, 13.653363], [4.326716, 5.605395, 13.658265], [6.526996, 3.963463, 13.954809], [5.16636, -0.101615, 11.788038], [7.347735, -1.722814, 11.826584], [4.076825, 7.518705, 11.82197], [6.265297, 5.857452, 11.823252], [2.980198, 1.514195, 11.825836], [4.37033, 5.621236, 9.897833], [6.522091, 3.988286, 9.897618], [3.239345, -0.386085, 9.893475], [8.177146, 6.141593, 9.886617], [4.883721, 1.817037, 9.880363], [6.264325, 5.86863, 7.96084], [8.424356, 4.245204, 7.961749], [5.167004, -0.097933, 7.990402], [7.34982, -1.710807, 7.940121], [4.074034, 7.526254, 7.949876], [8.126631, 6.151982, 6.126247], [4.840578, 1.792108, 6.118195], [4.329208, 5.609085, 6.116904], [6.518673, 3.925293, 5.825233], [3.309229, -0.391573, 6.11194]]}, "relaxed_by_dft_angstrom": {"symbols": ["Ir", "Ir", "Ir", "Ir", "Ir", "Ir", "Ir", "Ir", "Ir", "Ir", "Ir", "Ir", "Ir", "Ir", "Ir", "Ir", "Ir", "Ir", "Ir", "Ir", "Ir", "Ir", "Ir", "Ir", "Ir", "Ir", "Ir", "Ir", "Ir", "Ir", "Ir", "Ir", "Ir", "Ir", "Ir", "Ir", "Ir", "Ir", "Ir", "Ir", "Ir", "Ir", "Ir", "Ir", "Ir", "Ir", "Ir", "Mg", "Ir", "Ir", "Ir", "Ir", "Ir", "Ir", "Ir", "Ir", "Ir", "Ir", "Ir", "Ir", "Ir", "Ir", "Ir", "Ir", "Ir", "Ir", "Ir", "Ir", "Ir", "Ir", "Ir", "Ir", "Ir", "Ir", "Ir", "Ir", "Ir", "Ir", "Ir", "Ir", "Ir", "Ir", "Ir", "Ir", "Ir", "Ir", "Ir", "Ir", "Ir", "Ir", "Ir", "Ir", "Ir", "Ir", "Ir", "Ir", "Ir", "Ir", "Ir", "Ir"], "cell": [[8.154992, -2.718331, 0.0], [2.718331, 8.154992, 0.0], [0.0, 0.0, 19.742347]], "positions": [[7.868975, 2.585283, 15.987121], [2.443929, 2.561819, 15.98393], [2.454814, 5.302902, 15.686086], [10.619705, 5.319767, 15.994597], [7.907851, -0.150536, 15.990738], [9.250182, 3.9213, 17.819021], [3.811415, 3.954284, 17.819459], [6.516062, 1.218343, 17.822282], [1.096114, 1.219318, 17.858126], [9.261431, 1.218477, 17.821817], [10.584446, 5.285034, 0.014531], [7.884397, -0.122956, 0.017875], [7.899016, 2.552697, 0.018314], [2.477136, 2.584811, 0.015159], [2.454091, 5.29109, 0.017419], [1.115185, 1.19909, 1.902501], [9.275001, 1.220308, 1.951758], [9.249354, 3.921546, 1.960844], [3.817895, 3.947187, 1.957823], [6.507646, 1.209399, 1.954225], [2.442091, 2.544763, 3.805154], [2.461433, 5.299898, 4.069183], [5.192459, 2.582341, 3.786175], [7.922242, -0.166738, 3.720127], [7.869471, 2.548797, 3.799969], [8.721365, 2.341308, 13.650529], [2.721065, 3.450141, 13.653965], [10.323227, 4.49555, 13.657287], [7.048813, 0.178436, 13.661727], [1.09431, 1.250764, 13.95314], [2.44221, 5.345927, 11.78278], [4.617951, 3.711521, 11.817789], [6.783894, 2.085228, 11.823675], [8.978002, 0.43509, 11.821005], [8.417656, 4.239001, 11.827802], [7.082962, 0.186346, 9.870513], [1.078241, 1.267095, 9.883061], [8.674553, 2.326926, 9.886401], [2.740495, 3.417831, 9.887905], [10.31889, 4.529484, 9.90325], [8.978987, 0.450768, 7.958449], [2.96985, 1.514455, 7.94398], [2.451059, 5.358115, 8.002752], [4.622926, 3.714564, 7.946232], [6.775814, 2.100716, 7.9512], [2.689662, 3.476513, 6.122371], [10.337328, 4.532668, 6.132359], [7.041653, 0.237089, 6.040375], [1.099077, 1.238682, 5.853979], [8.765053, 2.393744, 6.117633], [2.430635, -0.132569, 15.988285], [7.883649, 5.279181, 15.984848], [5.172003, -0.13165, 15.686731], [5.180936, 2.601007, 15.993849], [5.190649, 5.288313, 15.987273], [3.812816, 1.204363, 17.817102], [6.529917, -1.487281, 17.824235], [3.800572, 6.65513, 17.82066], [6.53126, 3.934548, 17.856307], [6.542873, 6.653698, 17.820424], [5.148258, 2.570369, 0.014045], [5.16729, 5.314291, 0.021033], [2.459845, -0.16621, 0.01337], [7.907582, 5.293852, 0.012569], [5.168648, -0.146684, 0.011954], [6.537603, 3.923296, 1.923756], [6.538732, 6.643102, 1.948757], [3.811855, 1.201385, 1.954431], [6.52022, -1.49137, 1.949789], [3.793194, 6.649886, 1.960423], [7.875685, 5.277061, 3.789522], [5.187424, -0.151502, 4.065547], [10.611247, 5.333849, 3.786392], [5.194497, 5.277963, 3.79135], [2.42753, -0.137426, 3.785413], [3.289237, -0.376245, 13.654816], [8.158613, 6.17191, 13.659817], [4.883757, 1.784089, 13.651069], [4.32939, 5.610207, 13.658455], [6.527522, 3.970624, 13.957772], [5.168123, -0.096422, 11.787854], [7.347275, -1.720286, 11.826328], [4.074673, 7.523676, 11.824621], [6.265084, 5.862822, 11.822052], [2.982697, 1.518951, 11.82175], [4.37346, 5.626319, 9.899805], [6.524842, 3.994731, 9.894127], [3.236789, -0.381025, 9.8929], [8.176677, 6.146121, 9.885756], [4.88568, 1.820058, 9.875199], [6.269223, 5.868211, 7.957732], [8.42603, 4.242231, 7.958705], [5.168104, -0.100546, 7.986446], [7.349824, -1.710904, 7.937413], [4.071992, 7.534116, 7.949877], [8.125125, 6.15048, 6.121174], [4.832387, 1.797952, 6.116925], [4.326784, 5.617545, 6.117109], [6.513355, 3.926379, 5.834847], [3.313512, -0.392387, 6.110546]]}}], "run_times": ["r²SCAN equation of state in the DFT code (1 atoms): 7 s on 16 vCPUs (AMD EPYC).", "vibrations with the learned potential PET-OMat (108 atoms): 88 s on 16 vCPUs (AMD EPYC).", "search for sites, and vibrations, with the learned potential PET-OMat, 4 runs (88 to 108 atoms): 71 to 207 s each on 16 vCPUs (AMD EPYC, Intel Xeon).", "r²SCAN relaxation, 14 runs (88 to 108 atoms): 32 to 561 s each on 16 vCPUs (AMD EPYC, Intel Xeon).", "search for the boundary's structure with the learned potential PET-OMat, 3 runs (88 to 100 atoms): 63 to 69 s each on 16 vCPUs (AMD EPYC)."]}